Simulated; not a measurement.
{"material": "In in Mo at 750 K", "family": "solutes at the grain boundaries of liners, plugs and other chip metals", "design": {"metal": "Mo", "solute": "In", "kelvin": 750}, "subject": "A solute's segregation to high-angle grain boundaries of a metal", "method": "The DFT code: r²SCAN with PAW at 420 eV and Gaussian smearing of 0.2 eV, extrapolated to none, with spin where the host is Co, and a starting spin on solutes that may keep one. One solute lies in a crystal of 96 to 128 atoms, or at one of three high-angle boundaries in a periodic bicrystal of 80 to 112. The learned potential PET-OMat (or PET-MAD, for Ti, and for O and F in Co, Mo and W) picks up to four sites at each, and DFT relaxes them. The boundaries' widths, the harmonic vibrations and the thermal expansion come from such a potential. White and Coghlan's isotherm combines the sites. Each energy is corrected, from DFT's stress, for the strain that the cell would release if the grain could swell or the boundary widen. The boundary's stiffness is the potential's.", "check_against_measurements": {"summary": "No usable free energy of one solute was found measured in any of these metals, so the checks are on others. On fourteen pairs in Cu, Ni, Al, Pt and Nb, the change between two solutes was 0.28 eV off, against 0.46 for predicting no change, and on ten in Fe it was 0.55 against 0.35, mostly since P and S were 1.1 and 0.7 eV too strong, with nearly every large change in the right direction. The measured values were about 0.6 of ours, so the error grows with the strength. Four pairs in hcp metals were checked, which is too few for a verdict. Ca and Y in Mg (−0.37 and −0.25 eV) were near the −0.32 and −0.27 that we derived from single boundaries' profiles (Mouhib 2024, whose own value from the peak is about −0.16, and Robson 2016). Co and Cr in Zr were too strong by 1.2 and 0.5 eV, against tracer diffusion's −0.07 and 0 (Corvalán Moya 2007), and the cause is unchecked. In an as-grown Ru film, which needn't be at equilibrium, one impurity that segregates in our calculation wasn't enriched at the boundaries (Wang and co-workers). Nothing checks the deepest site or the added volume, and the clean boundaries' energies, which the reports print, failed a check against hot metals, by threefold in W and Mo.", "properties": {"free energy of segregation to the boundaries": {"bar": "unchecked", "least_change_taken_as_resolved": "0.7 eV"}}, "failed": {"a clean boundary's energy": "an error in a change of 0.60 in the logarithm, against a bar of 0.30 and 0.50 for predicting no change"}}, "limits": "Three ordered boundaries stand for a polycrystal's. The sites fill independently, so solutes neither attract nor repel one another, beyond their own images 5 to 10 Å away. Whether the solute would dissolve or precipitate isn't tested. A site is set aside if the boundary rebuilds around it and stays so without the solute. In the small cell one grain can slide about 1 Å towards a solute. Such sites are kept, and their number is rough. A solute with no preference comes out near −0.05 eV, since the sites that are counted can make several monolayers. The boundaries in Ti, hcp Co and Au include twins or other boundaries of low energy, since some that are more general rebuild in the potential. r²SCAN in the DFT code gives hcp Co a fault of −75 mJ/m², against a measured 27 (Korner 1983), and magnetises Pd, which is held nonmagnetic here. The causes are unchecked. A solute with spin starts from one state in each cell, and no lower one is sought. In test cells of non-magnetic metals, of which only Cu's had a grain boundary, other starts lowered none by more than 0.13 eV, except Co in Au (0.7 eV). At the twist boundaries of Ti and hcp Co, the k-mesh lacks some of the cell's symmetry along its long axis, which the DFT code may warn of. The effect wasn't measured.", "values": [{"property": "volume that one dissolved atom adds", "value": 3.894, "unit": "Å³"}, {"property": "free energy of segregation to the boundaries", "value": -0.892, "unit": "eV"}, {"property": "segregation energy at the deepest site that was calculated", "value": -1.208, "unit": "eV"}], "free_energy_of_segregation_eV_by_kelvin": {"400": -0.967, "500": -0.94, "600": -0.916, "700": -0.898, "800": -0.888, "900": -0.883}, "report": "Mo is bcc here, with a = 3.151 Å and a bulk modulus of 271 GPa.\nIn the grain, In (in place of one Mo, 14 neighbours at 2.81–3.13 Å and the next at 4.47) changes the volume by +3.89 Å³, or +25% of one Mo atom's. The learned potential PET-OMat relaxed that cell, and r²SCAN relaxed it further.\nThe energy to move one In from the grain to each site, without vibrations, so that a negative one attracts it. The learned potential PET-OMat picked and first relaxed these sites, and r²SCAN in the DFT code relaxed them further wherever its forces asked for that. A site's number names a place in that clean boundary, and is the same for every solute in this metal. Its count can take in other sites that are nearly alike.\n  Σ3(111) tilt, clean 2.05 J/m² at 0 K:\n    -1.21 eV, counted as 5.8 sites/nm² (in place of one Mo, 0.0 Å from site 3, 14 neighbours at 2.86–3.32 Å and the next at 4.45)\n    -0.62 eV, counted as 11.6 sites/nm² (in place of one Mo, 0.3 Å from site 2, 10 neighbours at 2.74–3.11 Å and the next at 3.35)\n    -0.16 eV, counted as 11.6 sites/nm² (in place of one Mo, 0.1 Å from site 1, with like sites only 2.45 Å apart, 11 neighbours at 2.56–3.01 Å and the next at 4.04)\n  Σ5(310) tilt, clean 1.83 J/m² at 0 K:\n    -0.64 eV, counted as 6.4 sites/nm² (in place of one Mo, 0.1 Å from site 1, 14 neighbours at 2.71–3.36 Å and the next at 4.10)\n    -0.44 eV, counted as 12.7 sites/nm² (in place of one Mo, 0.0 Å from site 2, with like sites only 2.54 Å apart, 13 neighbours at 2.64–3.32 Å and the next at 3.92)\n    -0.25 eV, counted as 12.7 sites/nm² (in place of one Mo, 0.1 Å from site 3, 13 neighbours at 2.75–3.19 Å and the next at 3.96)\n  Σ5(210) tilt, clean 2.24 J/m² at 0 K:\n    -1.11 eV, counted as 4.5 sites/nm² (in place of one Mo, 0.2 Å from site 2, 16 neighbours at 2.90–3.63 Å and the next at 4.52)\n    -1.06 eV, counted as 4.5 sites/nm² (in place of one Mo, 0.2 Å from site 3, 12 neighbours at 2.64–3.28 Å and the next at 3.82)\n    -0.98 eV, counted as 4.5 sites/nm² (in place of one Mo, 0.1 Å from site 4, 12 neighbours at 2.64–3.28 Å and the next at 3.80)\n    Sites set aside, since the metal stayed rebuilt in the potential once the solute was gone: 1.\nTo the three boundaries together, at 750 K and a quarter of a monolayer, the free energy of segregation is -0.89 eV. It would be -1.01 without the vibrations and thermal expansion, which are the learned potential's, on the structures that it relaxed.", "cells": [{"cell": "clean grain", "k_mesh": [6, 6, 6], "energy_eV": -635852.1504372944, "stress_GPa": [[0.0661, 0.0, -0.0], [0.0, 0.0661, 0.0], [-0.0, 0.0, 0.0661]], "total_site_moment_bohr_magnetons": 0.0, "start_made_by": "the ideal lattice", "start_angstrom": {"symbols": ["Mo", "Mo", "Mo", "Mo", "Mo", "Mo", "Mo", "Mo", "Mo", "Mo", "Mo", "Mo", "Mo", "Mo", "Mo", "Mo", "Mo", "Mo", "Mo", "Mo", "Mo", "Mo", "Mo", "Mo", "Mo", "Mo", "Mo", "Mo", "Mo", "Mo", "Mo", "Mo", "Mo", "Mo", "Mo", "Mo", "Mo", "Mo", "Mo", "Mo", "Mo", "Mo", "Mo", "Mo", "Mo", "Mo", "Mo", "Mo", "Mo", "Mo", "Mo", "Mo", "Mo", "Mo", "Mo", "Mo", "Mo", "Mo", "Mo", "Mo", "Mo", "Mo", "Mo", "Mo", "Mo", "Mo", "Mo", "Mo", "Mo", "Mo", "Mo", "Mo", "Mo", "Mo", "Mo", "Mo", "Mo", "Mo", "Mo", "Mo", "Mo", "Mo", "Mo", "Mo", "Mo", "Mo", "Mo", "Mo", "Mo", "Mo", "Mo", "Mo", "Mo", "Mo", "Mo", "Mo", "Mo", "Mo", "Mo", "Mo", "Mo", "Mo", "Mo", "Mo", "Mo", "Mo", "Mo", "Mo", "Mo", "Mo", "Mo", "Mo", "Mo", "Mo", "Mo", "Mo", "Mo", "Mo", "Mo", "Mo", "Mo", "Mo", "Mo", "Mo", "Mo", "Mo", "Mo", "Mo"], "cell": [[12.6044, 0.0, 0.0], [0.0, 12.6044, 0.0], [0.0, 0.0, 12.6044]], "positions": [[0.0, 0.0, 0.0], [1.57555, 1.57555, 1.57555], [0.0, 0.0, 3.1511], [1.57555, 1.57555, 4.72665], [0.0, 0.0, 6.3022], [1.57555, 1.57555, 7.87775], [0.0, 0.0, 9.4533], [1.57555, 1.57555, 11.02885], [0.0, 3.1511, 0.0], [1.57555, 4.72665, 1.57555], [0.0, 3.1511, 3.1511], [1.57555, 4.72665, 4.72665], [0.0, 3.1511, 6.3022], [1.57555, 4.72665, 7.87775], [0.0, 3.1511, 9.4533], [1.57555, 4.72665, 11.02885], [0.0, 6.3022, 0.0], [1.57555, 7.87775, 1.57555], [0.0, 6.3022, 3.1511], [1.57555, 7.87775, 4.72665], [0.0, 6.3022, 6.3022], [1.57555, 7.87775, 7.87775], [0.0, 6.3022, 9.4533], [1.57555, 7.87775, 11.02885], [0.0, 9.4533, 0.0], [1.57555, 11.02885, 1.57555], [0.0, 9.4533, 3.1511], [1.57555, 11.02885, 4.72665], [0.0, 9.4533, 6.3022], [1.57555, 11.02885, 7.87775], [0.0, 9.4533, 9.4533], [1.57555, 11.02885, 11.02885], [3.1511, 0.0, 0.0], [4.72665, 1.57555, 1.57555], [3.1511, 0.0, 3.1511], [4.72665, 1.57555, 4.72665], [3.1511, 0.0, 6.3022], [4.72665, 1.57555, 7.87775], [3.1511, 0.0, 9.4533], [4.72665, 1.57555, 11.02885], [3.1511, 3.1511, 0.0], [4.72665, 4.72665, 1.57555], [3.1511, 3.1511, 3.1511], [4.72665, 4.72665, 4.72665], [3.1511, 3.1511, 6.3022], [4.72665, 4.72665, 7.87775], [3.1511, 3.1511, 9.4533], [4.72665, 4.72665, 11.02885], [3.1511, 6.3022, 0.0], [4.72665, 7.87775, 1.57555], [3.1511, 6.3022, 3.1511], [4.72665, 7.87775, 4.72665], [3.1511, 6.3022, 6.3022], [4.72665, 7.87775, 7.87775], [3.1511, 6.3022, 9.4533], [4.72665, 7.87775, 11.02885], [3.1511, 9.4533, 0.0], [4.72665, 11.02885, 1.57555], [3.1511, 9.4533, 3.1511], [4.72665, 11.02885, 4.72665], [3.1511, 9.4533, 6.3022], [4.72665, 11.02885, 7.87775], [3.1511, 9.4533, 9.4533], [4.72665, 11.02885, 11.02885], [6.3022, 0.0, 0.0], [7.87775, 1.57555, 1.57555], [6.3022, 0.0, 3.1511], [7.87775, 1.57555, 4.72665], [6.3022, 0.0, 6.3022], [7.87775, 1.57555, 7.87775], [6.3022, 0.0, 9.4533], [7.87775, 1.57555, 11.02885], [6.3022, 3.1511, 0.0], [7.87775, 4.72665, 1.57555], [6.3022, 3.1511, 3.1511], [7.87775, 4.72665, 4.72665], [6.3022, 3.1511, 6.3022], [7.87775, 4.72665, 7.87775], [6.3022, 3.1511, 9.4533], [7.87775, 4.72665, 11.02885], [6.3022, 6.3022, 0.0], [7.87775, 7.87775, 1.57555], [6.3022, 6.3022, 3.1511], [7.87775, 7.87775, 4.72665], [6.3022, 6.3022, 6.3022], [7.87775, 7.87775, 7.87775], [6.3022, 6.3022, 9.4533], [7.87775, 7.87775, 11.02885], [6.3022, 9.4533, 0.0], [7.87775, 11.02885, 1.57555], [6.3022, 9.4533, 3.1511], [7.87775, 11.02885, 4.72665], [6.3022, 9.4533, 6.3022], [7.87775, 11.02885, 7.87775], [6.3022, 9.4533, 9.4533], [7.87775, 11.02885, 11.02885], [9.4533, 0.0, 0.0], [11.02885, 1.57555, 1.57555], [9.4533, 0.0, 3.1511], [11.02885, 1.57555, 4.72665], [9.4533, 0.0, 6.3022], [11.02885, 1.57555, 7.87775], [9.4533, 0.0, 9.4533], [11.02885, 1.57555, 11.02885], [9.4533, 3.1511, 0.0], [11.02885, 4.72665, 1.57555], [9.4533, 3.1511, 3.1511], [11.02885, 4.72665, 4.72665], [9.4533, 3.1511, 6.3022], [11.02885, 4.72665, 7.87775], [9.4533, 3.1511, 9.4533], [11.02885, 4.72665, 11.02885], [9.4533, 6.3022, 0.0], [11.02885, 7.87775, 1.57555], [9.4533, 6.3022, 3.1511], [11.02885, 7.87775, 4.72665], [9.4533, 6.3022, 6.3022], [11.02885, 7.87775, 7.87775], [9.4533, 6.3022, 9.4533], [11.02885, 7.87775, 11.02885], [9.4533, 9.4533, 0.0], [11.02885, 11.02885, 1.57555], [9.4533, 9.4533, 3.1511], [11.02885, 11.02885, 4.72665], [9.4533, 9.4533, 6.3022], [11.02885, 11.02885, 7.87775], [9.4533, 9.4533, 9.4533], [11.02885, 11.02885, 11.02885]]}, "relaxed_by_dft_angstrom": {"symbols": ["Mo", "Mo", "Mo", "Mo", "Mo", "Mo", "Mo", "Mo", "Mo", "Mo", "Mo", "Mo", "Mo", "Mo", "Mo", "Mo", "Mo", "Mo", "Mo", "Mo", "Mo", "Mo", "Mo", "Mo", "Mo", "Mo", "Mo", "Mo", "Mo", "Mo", "Mo", "Mo", "Mo", "Mo", "Mo", "Mo", "Mo", "Mo", "Mo", "Mo", "Mo", "Mo", "Mo", "Mo", "Mo", "Mo", "Mo", "Mo", "Mo", "Mo", "Mo", "Mo", "Mo", "Mo", "Mo", "Mo", "Mo", "Mo", "Mo", "Mo", "Mo", "Mo", "Mo", "Mo", "Mo", "Mo", "Mo", "Mo", "Mo", "Mo", "Mo", "Mo", "Mo", "Mo", "Mo", "Mo", "Mo", "Mo", "Mo", "Mo", "Mo", "Mo", "Mo", "Mo", "Mo", "Mo", "Mo", "Mo", "Mo", "Mo", "Mo", "Mo", "Mo", "Mo", "Mo", "Mo", "Mo", "Mo", "Mo", "Mo", "Mo", "Mo", "Mo", "Mo", "Mo", "Mo", "Mo", "Mo", "Mo", "Mo", "Mo", "Mo", "Mo", "Mo", "Mo", "Mo", "Mo", "Mo", "Mo", "Mo", "Mo", "Mo", "Mo", "Mo", "Mo", "Mo", "Mo", "Mo"], "cell": [[12.6044, 0.0, 0.0], [0.0, 12.6044, 0.0], [0.0, 0.0, 12.6044]], "positions": [[0.0, 0.0, 0.0], [1.57555, 1.57555, 1.57555], [0.0, 0.0, 3.1511], [1.57555, 1.57555, 4.72665], [0.0, 0.0, 6.3022], [1.57555, 1.57555, 7.87775], [0.0, 0.0, 9.4533], [1.57555, 1.57555, 11.02885], [0.0, 3.1511, 0.0], [1.57555, 4.72665, 1.57555], [0.0, 3.1511, 3.1511], [1.57555, 4.72665, 4.72665], [0.0, 3.1511, 6.3022], [1.57555, 4.72665, 7.87775], [0.0, 3.1511, 9.4533], [1.57555, 4.72665, 11.02885], [0.0, 6.3022, 0.0], [1.57555, 7.87775, 1.57555], [0.0, 6.3022, 3.1511], [1.57555, 7.87775, 4.72665], [0.0, 6.3022, 6.3022], [1.57555, 7.87775, 7.87775], [0.0, 6.3022, 9.4533], [1.57555, 7.87775, 11.02885], [0.0, 9.4533, 0.0], [1.57555, 11.02885, 1.57555], [0.0, 9.4533, 3.1511], [1.57555, 11.02885, 4.72665], [0.0, 9.4533, 6.3022], [1.57555, 11.02885, 7.87775], [0.0, 9.4533, 9.4533], [1.57555, 11.02885, 11.02885], [3.1511, 0.0, 0.0], [4.72665, 1.57555, 1.57555], [3.1511, 0.0, 3.1511], [4.72665, 1.57555, 4.72665], [3.1511, 0.0, 6.3022], [4.72665, 1.57555, 7.87775], [3.1511, 0.0, 9.4533], [4.72665, 1.57555, 11.02885], [3.1511, 3.1511, 0.0], [4.72665, 4.72665, 1.57555], [3.1511, 3.1511, 3.1511], [4.72665, 4.72665, 4.72665], [3.1511, 3.1511, 6.3022], [4.72665, 4.72665, 7.87775], [3.1511, 3.1511, 9.4533], [4.72665, 4.72665, 11.02885], [3.1511, 6.3022, 0.0], [4.72665, 7.87775, 1.57555], [3.1511, 6.3022, 3.1511], [4.72665, 7.87775, 4.72665], [3.1511, 6.3022, 6.3022], [4.72665, 7.87775, 7.87775], [3.1511, 6.3022, 9.4533], [4.72665, 7.87775, 11.02885], [3.1511, 9.4533, 0.0], [4.72665, 11.02885, 1.57555], [3.1511, 9.4533, 3.1511], [4.72665, 11.02885, 4.72665], [3.1511, 9.4533, 6.3022], [4.72665, 11.02885, 7.87775], [3.1511, 9.4533, 9.4533], [4.72665, 11.02885, 11.02885], [6.3022, 0.0, 0.0], [7.87775, 1.57555, 1.57555], [6.3022, 0.0, 3.1511], [7.87775, 1.57555, 4.72665], [6.3022, 0.0, 6.3022], [7.87775, 1.57555, 7.87775], [6.3022, 0.0, 9.4533], [7.87775, 1.57555, 11.02885], [6.3022, 3.1511, 0.0], [7.87775, 4.72665, 1.57555], [6.3022, 3.1511, 3.1511], [7.87775, 4.72665, 4.72665], [6.3022, 3.1511, 6.3022], [7.87775, 4.72665, 7.87775], [6.3022, 3.1511, 9.4533], [7.87775, 4.72665, 11.02885], [6.3022, 6.3022, 0.0], [7.87775, 7.87775, 1.57555], [6.3022, 6.3022, 3.1511], [7.87775, 7.87775, 4.72665], [6.3022, 6.3022, 6.3022], [7.87775, 7.87775, 7.87775], [6.3022, 6.3022, 9.4533], [7.87775, 7.87775, 11.02885], [6.3022, 9.4533, 0.0], [7.87775, 11.02885, 1.57555], [6.3022, 9.4533, 3.1511], [7.87775, 11.02885, 4.72665], [6.3022, 9.4533, 6.3022], [7.87775, 11.02885, 7.87775], [6.3022, 9.4533, 9.4533], [7.87775, 11.02885, 11.02885], [9.4533, 0.0, 0.0], [11.02885, 1.57555, 1.57555], [9.4533, 0.0, 3.1511], [11.02885, 1.57555, 4.72665], [9.4533, 0.0, 6.3022], [11.02885, 1.57555, 7.87775], [9.4533, 0.0, 9.4533], [11.02885, 1.57555, 11.02885], [9.4533, 3.1511, 0.0], [11.02885, 4.72665, 1.57555], [9.4533, 3.1511, 3.1511], [11.02885, 4.72665, 4.72665], [9.4533, 3.1511, 6.3022], [11.02885, 4.72665, 7.87775], [9.4533, 3.1511, 9.4533], [11.02885, 4.72665, 11.02885], [9.4533, 6.3022, 0.0], [11.02885, 7.87775, 1.57555], [9.4533, 6.3022, 3.1511], [11.02885, 7.87775, 4.72665], [9.4533, 6.3022, 6.3022], [11.02885, 7.87775, 7.87775], [9.4533, 6.3022, 9.4533], [11.02885, 7.87775, 11.02885], [9.4533, 9.4533, 0.0], [11.02885, 11.02885, 1.57555], [9.4533, 9.4533, 3.1511], [11.02885, 11.02885, 4.72665], [9.4533, 9.4533, 6.3022], [11.02885, 11.02885, 7.87775], [9.4533, 9.4533, 9.4533], [11.02885, 11.02885, 11.02885]]}}, {"cell": "grain with one In", "site": "in place of one Mo, 14 neighbours at 2.81–3.13 Å and the next at 4.47", "energy_from_the_grain_eV": 0.0, "k_mesh": [6, 6, 6], "energy_eV": -636495.4611535679, "stress_GPa": [[-0.4605, -0.0, -0.0], [-0.0, -0.4605, -0.0], [-0.0, -0.0, -0.4605]], "total_site_moment_bohr_magnetons": 0.0, "start_made_by": "relaxation in the learned potential PET-OMat", "start_angstrom": {"symbols": ["In", "Mo", "Mo", "Mo", "Mo", "Mo", "Mo", "Mo", "Mo", "Mo", "Mo", "Mo", "Mo", "Mo", "Mo", "Mo", "Mo", "Mo", "Mo", "Mo", "Mo", "Mo", "Mo", "Mo", "Mo", "Mo", "Mo", "Mo", "Mo", "Mo", "Mo", "Mo", "Mo", "Mo", "Mo", "Mo", "Mo", "Mo", "Mo", "Mo", "Mo", "Mo", "Mo", "Mo", "Mo", "Mo", "Mo", "Mo", "Mo", "Mo", "Mo", "Mo", "Mo", "Mo", "Mo", "Mo", "Mo", "Mo", "Mo", "Mo", "Mo", "Mo", "Mo", "Mo", "Mo", "Mo", "Mo", "Mo", "Mo", "Mo", "Mo", "Mo", "Mo", "Mo", "Mo", "Mo", "Mo", "Mo", "Mo", "Mo", "Mo", "Mo", "Mo", "Mo", "Mo", "Mo", "Mo", "Mo", "Mo", "Mo", "Mo", "Mo", "Mo", "Mo", "Mo", "Mo", "Mo", "Mo", "Mo", "Mo", "Mo", "Mo", "Mo", "Mo", "Mo", "Mo", "Mo", "Mo", "Mo", "Mo", "Mo", "Mo", "Mo", "Mo", "Mo", "Mo", "Mo", "Mo", "Mo", "Mo", "Mo", "Mo", "Mo", "Mo", "Mo", "Mo", "Mo", "Mo"], "cell": [[12.6044, 0.0, 0.0], [0.0, 12.6044, 0.0], [0.0, 0.0, 12.6044]], "positions": [[0.000457, 0.001355, 0.004553], [1.619905, 1.620803, 1.624], [0.000457, 0.001355, 3.141048], [1.576202, 1.5771, 4.739486], [0.000457, 0.001355, 6.306753], [1.576202, 1.5771, 7.87402], [0.000457, 0.001355, 9.472458], [1.619905, 1.620803, 10.989505], [0.000457, 3.13785, 0.004553], [1.576202, 4.736288, 1.580297], [0.000457, 3.158694, 3.161892], [1.575857, 4.728597, 4.731794], [0.000457, 3.1511, 6.306753], [1.575857, 4.728597, 7.881711], [0.000457, 3.158694, 9.451614], [1.576202, 4.736288, 11.033208], [0.000457, 6.303555, 0.004553], [1.576202, 7.870823, 1.580297], [0.000457, 6.303555, 3.154298], [1.575857, 7.878514, 4.731794], [0.000457, 6.303555, 6.306753], [1.575857, 7.878514, 7.881711], [0.000457, 6.303555, 9.459208], [1.576202, 7.870823, 11.033208], [0.000457, 9.469261, 0.004553], [1.619905, 10.986308, 1.624], [0.000457, 9.448417, 3.161892], [1.576202, 11.030011, 4.739486], [0.000457, 9.456011, 6.306753], [1.576202, 11.030011, 7.87402], [0.000457, 9.448417, 9.451614], [1.619905, 10.986308, 10.989505], [3.136952, 0.001355, 0.004553], [4.73539, 1.5771, 1.580297], [3.157796, 0.001355, 3.161892], [4.727699, 1.576755, 4.731794], [3.150202, 0.001355, 6.306753], [4.727699, 1.576755, 7.881711], [3.157796, 0.001355, 9.451614], [4.73539, 1.5771, 11.033208], [3.157796, 3.158694, 0.004553], [4.727699, 4.728597, 1.579953], [3.156513, 3.157411, 3.160609], [4.72936, 4.730259, 4.733456], [3.151238, 3.152136, 6.306753], [4.72936, 4.730259, 7.88005], [3.156513, 3.157411, 9.452897], [4.727699, 4.728597, 11.033553], [3.150202, 6.303555, 0.004553], [4.727699, 7.878514, 1.579953], [3.151238, 6.303555, 3.155333], [4.72936, 7.876852, 4.733456], [3.153598, 6.303555, 6.306753], [4.72936, 7.876852, 7.88005], [3.151238, 6.303555, 9.458172], [4.727699, 7.878514, 11.033553], [3.157796, 9.448417, 0.004553], [4.73539, 11.030011, 1.580297], [3.156513, 9.449699, 3.160609], [4.727699, 11.030356, 4.731794], [3.151238, 9.454975, 6.306753], [4.727699, 11.030356, 7.881711], [3.156513, 9.449699, 9.452897], [4.73539, 11.030011, 11.033208], [6.302657, 0.001355, 0.004553], [7.869924, 1.5771, 1.580297], [6.302657, 0.001355, 3.154298], [7.877616, 1.576755, 4.731794], [6.302657, 0.001355, 6.306753], [7.877616, 1.576755, 7.881711], [6.302657, 0.001355, 9.459208], [7.869924, 1.5771, 11.033208], [6.302657, 3.1511, 0.004553], [7.877616, 4.728597, 1.579953], [6.302657, 3.152136, 3.155333], [7.875954, 4.730259, 4.733456], [6.302657, 3.154496, 6.306753], [7.875954, 4.730259, 7.88005], [6.302657, 3.152136, 9.458172], [7.877616, 4.728597, 11.033553], [6.302657, 6.303555, 0.004553], [7.877616, 7.878514, 1.579953], [6.302657, 6.303555, 3.157694], [7.875954, 7.876852, 4.733456], [6.302657, 6.303555, 6.306753], [7.875954, 7.876852, 7.88005], [6.302657, 6.303555, 9.455812], [7.877616, 7.878514, 11.033553], [6.302657, 9.456011, 0.004553], [7.869924, 11.030011, 1.580297], [6.302657, 9.454975, 3.155333], [7.877616, 11.030356, 4.731794], [6.302657, 9.452615, 6.306753], [7.877616, 11.030356, 7.881711], [6.302657, 9.454975, 9.458172], [7.869924, 11.030011, 11.033208], [9.468362, 0.001355, 0.004553], [10.98541, 1.620803, 1.624], [9.447518, 0.001355, 3.161892], [11.029113, 1.5771, 4.739486], [9.455112, 0.001355, 6.306753], [11.029113, 1.5771, 7.87402], [9.447518, 0.001355, 9.451614], [10.98541, 1.620803, 10.989505], [9.447518, 3.158694, 0.004553], [11.029113, 4.736288, 1.580297], [9.448801, 3.157411, 3.160609], [11.029457, 4.728597, 4.731794], [9.454077, 3.152136, 6.306753], [11.029457, 4.728597, 7.881711], [9.448801, 3.157411, 9.452897], [11.029113, 4.736288, 11.033208], [9.455112, 6.303555, 0.004553], [11.029113, 7.870823, 1.580297], [9.454077, 6.303555, 3.155333], [11.029457, 7.878514, 4.731794], [9.451716, 6.303555, 6.306753], [11.029457, 7.878514, 7.881711], [9.454077, 6.303555, 9.458172], [11.029113, 7.870823, 11.033208], [9.447518, 9.448417, 0.004553], [10.98541, 10.986308, 1.624], [9.448801, 9.449699, 3.160609], [11.029113, 11.030011, 4.739486], [9.454077, 9.454975, 6.306753], [11.029113, 11.030011, 7.87402], [9.448801, 9.449699, 9.452897], [10.98541, 10.986308, 10.989505]]}, "relaxed_by_dft_angstrom": {"symbols": ["In", "Mo", "Mo", "Mo", "Mo", "Mo", "Mo", "Mo", "Mo", "Mo", "Mo", "Mo", "Mo", "Mo", "Mo", "Mo", "Mo", "Mo", "Mo", "Mo", "Mo", "Mo", "Mo", "Mo", "Mo", "Mo", "Mo", "Mo", "Mo", "Mo", "Mo", "Mo", "Mo", "Mo", "Mo", "Mo", "Mo", "Mo", "Mo", "Mo", "Mo", "Mo", "Mo", "Mo", "Mo", "Mo", "Mo", "Mo", "Mo", "Mo", "Mo", "Mo", "Mo", "Mo", "Mo", "Mo", "Mo", "Mo", "Mo", "Mo", "Mo", "Mo", "Mo", "Mo", "Mo", "Mo", "Mo", "Mo", "Mo", "Mo", "Mo", "Mo", "Mo", "Mo", "Mo", "Mo", "Mo", "Mo", "Mo", "Mo", "Mo", "Mo", "Mo", "Mo", "Mo", "Mo", "Mo", "Mo", "Mo", "Mo", "Mo", "Mo", "Mo", "Mo", "Mo", "Mo", "Mo", "Mo", "Mo", "Mo", "Mo", "Mo", "Mo", "Mo", "Mo", "Mo", "Mo", "Mo", "Mo", "Mo", "Mo", "Mo", "Mo", "Mo", "Mo", "Mo", "Mo", "Mo", "Mo", "Mo", "Mo", "Mo", "Mo", "Mo", "Mo", "Mo", "Mo", "Mo"], "cell": [[12.6044, 0.0, 0.0], [0.0, 12.6044, 0.0], [0.0, 0.0, 12.6044]], "positions": [[0.000457, 0.001355, 0.004553], [1.620652, 1.62155, 1.624747], [0.000457, 0.001355, 3.135885], [1.575351, 1.57625, 4.739462], [0.000457, 0.001355, 6.306753], [1.575351, 1.57625, 7.874044], [0.000457, 0.001355, 9.477621], [1.620652, 1.62155, 10.988758], [0.000457, 3.132687, 0.004553], [1.575351, 4.736264, 1.579447], [0.000457, 3.16369, 3.166887], [1.576407, 4.726974, 4.730172], [0.000457, 3.151515, 6.306753], [1.576407, 4.726974, 7.883334], [0.000457, 3.16369, 9.446619], [1.575351, 4.736264, 11.034059], [0.000457, 6.303555, 0.004553], [1.575351, 7.870846, 1.579447], [0.000457, 6.303555, 3.154712], [1.576407, 7.880137, 4.730172], [0.000457, 6.303555, 6.306753], [1.576407, 7.880137, 7.883334], [0.000457, 6.303555, 9.458793], [1.575351, 7.870846, 11.034059], [0.000457, 9.474423, 0.004553], [1.620652, 10.985561, 1.624747], [0.000457, 9.443421, 3.166887], [1.575351, 11.030861, 4.739462], [0.000457, 9.455596, 6.306753], [1.575351, 11.030861, 7.874044], [0.000457, 9.443421, 9.446619], [1.620652, 10.985561, 10.988758], [3.131789, 0.001355, 0.004553], [4.735366, 1.57625, 1.579447], [3.162791, 0.001355, 3.166887], [4.726076, 1.577305, 4.730172], [3.150617, 0.001355, 6.306753], [4.726076, 1.577305, 7.883334], [3.162791, 0.001355, 9.446619], [4.735366, 1.57625, 11.034059], [3.162791, 3.16369, 0.004553], [4.726076, 4.726974, 1.580503], [3.154781, 3.155679, 3.158876], [4.72927, 4.730168, 4.733366], [3.150711, 3.151609, 6.306753], [4.72927, 4.730168, 7.88014], [3.154781, 3.155679, 9.454629], [4.726076, 4.726974, 11.033003], [3.150617, 6.303555, 0.004553], [4.726076, 7.880137, 1.580503], [3.150711, 6.303555, 3.154806], [4.72927, 7.876943, 4.733366], [3.158165, 6.303555, 6.306753], [4.72927, 7.876943, 7.88014], [3.150711, 6.303555, 9.458699], [4.726076, 7.880137, 11.033003], [3.162791, 9.443421, 0.004553], [4.735366, 11.030861, 1.579447], [3.154781, 9.451432, 3.158876], [4.726076, 11.029805, 4.730172], [3.150711, 9.455502, 6.306753], [4.726076, 11.029805, 7.883334], [3.154781, 9.451432, 9.454629], [4.735366, 11.030861, 11.034059], [6.302657, 0.001355, 0.004553], [7.869948, 1.57625, 1.579447], [6.302657, 0.001355, 3.154712], [7.879238, 1.577305, 4.730172], [6.302657, 0.001355, 6.306753], [7.879238, 1.577305, 7.883334], [6.302657, 0.001355, 9.458793], [7.869948, 1.57625, 11.034059], [6.302657, 3.151515, 0.004553], [7.879238, 4.726974, 1.580503], [6.302657, 3.151609, 3.154806], [7.876044, 4.730168, 4.733366], [6.302657, 3.159063, 6.306753], [7.876044, 4.730168, 7.88014], [6.302657, 3.151609, 9.458699], [7.879238, 4.726974, 11.033003], [6.302657, 6.303555, 0.004553], [7.879238, 7.880137, 1.580503], [6.302657, 6.303555, 3.16226], [7.876044, 7.876943, 4.733366], [6.302657, 6.303555, 6.306753], [7.876044, 7.876943, 7.88014], [6.302657, 6.303555, 9.451245], [7.879238, 7.880137, 11.033003], [6.302657, 9.455596, 0.004553], [7.869948, 11.030861, 1.579447], [6.302657, 9.455502, 3.154806], [7.879238, 11.029805, 4.730172], [6.302657, 9.448048, 6.306753], [7.879238, 11.029805, 7.883334], [6.302657, 9.455502, 9.458699], [7.869948, 11.030861, 11.034059], [9.473525, 0.001355, 0.004553], [10.984663, 1.62155, 1.624747], [9.442523, 0.001355, 3.166887], [11.029963, 1.57625, 4.739462], [9.454698, 0.001355, 6.306753], [11.029963, 1.57625, 7.874044], [9.442523, 0.001355, 9.446619], [10.984663, 1.62155, 10.988758], [9.442523, 3.16369, 0.004553], [11.029963, 4.736264, 1.579447], [9.450534, 3.155679, 3.158876], [11.028907, 4.726974, 4.730172], [9.454604, 3.151609, 6.306753], [11.028907, 4.726974, 7.883334], [9.450534, 3.155679, 9.454629], [11.029963, 4.736264, 11.034059], [9.454698, 6.303555, 0.004553], [11.029963, 7.870846, 1.579447], [9.454604, 6.303555, 3.154806], [11.028907, 7.880137, 4.730172], [9.44715, 6.303555, 6.306753], [11.028907, 7.880137, 7.883334], [9.454604, 6.303555, 9.458699], [11.029963, 7.870846, 11.034059], [9.442523, 9.443421, 0.004553], [10.984663, 10.985561, 1.624747], [9.450534, 9.451432, 3.158876], [11.029963, 11.030861, 4.739462], [9.454604, 9.455502, 6.306753], [11.029963, 11.030861, 7.874044], [9.450534, 9.451432, 9.454629], [10.984663, 10.985561, 10.988758]]}}, {"cell": "clean Σ3(111) tilt boundary", "k_mesh": [5, 5, 2], "energy_eV": -476871.49597638065, "stress_GPa": [[2.1327, -0.0106, -0.0031], [-0.0106, 2.119, -0.0477], [-0.0031, -0.0477, 0.9486]], "total_site_moment_bohr_magnetons": 0.0, "start_made_by": "relaxation in the learned potential PET-OMat", "start_angstrom": {"symbols": ["Mo", "Mo", "Mo", "Mo", "Mo", "Mo", "Mo", "Mo", "Mo", "Mo", "Mo", "Mo", "Mo", "Mo", "Mo", "Mo", "Mo", "Mo", "Mo", "Mo", "Mo", "Mo", "Mo", "Mo", "Mo", "Mo", "Mo", "Mo", "Mo", "Mo", "Mo", "Mo", "Mo", "Mo", "Mo", "Mo", "Mo", "Mo", "Mo", "Mo", "Mo", "Mo", "Mo", "Mo", "Mo", "Mo", "Mo", "Mo", "Mo", "Mo", "Mo", "Mo", "Mo", "Mo", "Mo", "Mo", "Mo", "Mo", "Mo", "Mo", "Mo", "Mo", "Mo", "Mo", "Mo", "Mo", "Mo", "Mo", "Mo", "Mo", "Mo", "Mo", "Mo", "Mo", "Mo", "Mo", "Mo", "Mo", "Mo", "Mo", "Mo", "Mo", "Mo", "Mo", "Mo", "Mo", "Mo", "Mo", "Mo", "Mo", "Mo", "Mo", "Mo", "Mo", "Mo", "Mo"], "cell": [[8.912657, 0.0, 0.0], [4.456328, 7.718587, 0.0], [-1.931076, 0.771859, 22.430559]], "positions": [[-0.902626, 1.562331, 17.290466], [1.399694, 2.72393, 18.512611], [3.628939, 4.012371, 19.229863], [-0.82497, 1.433999, 20.139424], [1.400977, 2.724007, 21.103054], [3.631038, 4.007791, 21.969558], [1.105023, 0.664023, 0.485486], [3.335085, 1.947806, 1.35199], [5.561031, 3.237814, 2.315621], [1.107122, 0.659443, 3.225182], [3.336367, 1.947883, 3.942433], [5.638687, 3.109482, 5.164578], [1.254547, 2.976905, 16.066221], [5.712955, 8.122096, 15.34456], [3.481143, 1.694458, 14.435229], [1.254851, 2.977047, 13.47698], [5.709964, 8.125701, 12.613772], [3.482292, 1.692371, 11.679407], [1.25377, 2.979443, 10.775637], [1.254262, 0.405406, 9.841272], [3.48121, 1.694767, 8.978065], [1.254918, 2.977355, 8.019815], [1.25127, 0.409011, 7.110484], [3.481514, 1.694908, 6.388823], [1.325538, 5.421625, 17.290466], [3.627858, 6.583223, 18.512611], [5.857103, 7.871664, 19.229863], [1.403195, 5.293293, 20.139424], [3.629141, 6.5833, 21.103054], [5.859202, 7.867084, 21.969558], [3.333187, 4.523316, 0.485486], [5.563249, 5.8071, 1.35199], [7.789195, 7.097108, 2.315621], [3.335286, 4.518736, 3.225182], [5.564531, 5.807177, 3.942433], [7.866851, 6.968776, 5.164578], [3.482712, 6.836199, 16.066221], [3.484791, 4.262803, 15.34456], [5.709307, 5.553752, 14.435229], [3.483015, 6.83634, 13.47698], [3.4818, 4.266408, 12.613772], [5.710456, 5.551664, 11.679407], [3.481934, 6.838736, 10.775637], [3.482426, 4.264699, 9.841272], [5.709375, 5.55406, 8.978065], [3.483082, 6.836649, 8.019815], [3.479435, 4.268304, 7.110484], [5.709678, 5.554202, 6.388823], [3.553702, 1.562331, 17.290466], [5.856023, 2.72393, 18.512611], [8.085267, 4.012371, 19.229863], [3.631359, 1.433999, 20.139424], [5.857305, 2.724007, 21.103054], [8.087367, 4.007791, 21.969558], [5.561351, 0.664023, 0.485486], [7.791413, 1.947806, 1.35199], [10.017359, 3.237814, 2.315621], [5.56345, 0.659443, 3.225182], [7.792695, 1.947883, 3.942433], [10.095016, 3.109482, 5.164578], [5.710876, 2.976905, 16.066221], [10.169283, 8.122096, 15.34456], [7.937472, 1.694458, 14.435229], [5.711179, 2.977047, 13.47698], [10.166292, 8.125701, 12.613772], [7.93862, 1.692371, 11.679407], [5.710098, 2.979443, 10.775637], [5.71059, 0.405406, 9.841272], [7.937539, 1.694767, 8.978065], [5.711246, 2.977355, 8.019815], [5.707599, 0.409011, 7.110484], [7.937842, 1.694908, 6.388823], [5.781867, 5.421625, 17.290466], [8.084187, 6.583223, 18.512611], [10.313432, 7.871664, 19.229863], [5.859523, 5.293293, 20.139424], [8.085469, 6.5833, 21.103054], [10.315531, 7.867084, 21.969558], [7.789516, 4.523316, 0.485486], [10.019577, 5.8071, 1.35199], [12.245523, 7.097108, 2.315621], [7.791615, 4.518736, 3.225182], [10.020859, 5.807177, 3.942433], [12.32318, 6.968776, 5.164578], [7.93904, 6.836199, 16.066221], [7.941119, 4.262803, 15.34456], [10.165636, 5.553752, 14.435229], [7.939343, 6.83634, 13.47698], [7.938128, 4.266408, 12.613772], [10.166784, 5.551664, 11.679407], [7.938262, 6.838736, 10.775637], [7.938754, 4.264699, 9.841272], [10.165703, 5.55406, 8.978065], [7.93941, 6.836649, 8.019815], [7.935763, 4.268304, 7.110484], [10.166006, 5.554202, 6.388823]]}, "relaxed_by_dft_angstrom": {"symbols": ["Mo", "Mo", "Mo", "Mo", "Mo", "Mo", "Mo", "Mo", "Mo", "Mo", "Mo", "Mo", "Mo", "Mo", "Mo", "Mo", "Mo", "Mo", "Mo", "Mo", "Mo", "Mo", "Mo", "Mo", "Mo", "Mo", "Mo", "Mo", "Mo", "Mo", "Mo", "Mo", "Mo", "Mo", "Mo", "Mo", "Mo", "Mo", "Mo", "Mo", "Mo", "Mo", "Mo", "Mo", "Mo", "Mo", "Mo", "Mo", "Mo", "Mo", "Mo", "Mo", "Mo", "Mo", "Mo", "Mo", "Mo", "Mo", "Mo", "Mo", "Mo", "Mo", "Mo", "Mo", "Mo", "Mo", "Mo", "Mo", "Mo", "Mo", "Mo", "Mo", "Mo", "Mo", "Mo", "Mo", "Mo", "Mo", "Mo", "Mo", "Mo", "Mo", "Mo", "Mo", "Mo", "Mo", "Mo", "Mo", "Mo", "Mo", "Mo", "Mo", "Mo", "Mo", "Mo", "Mo"], "cell": [[8.912657, 0.0, 0.0], [4.456328, 7.718587, 0.0], [-1.931076, 0.771859, 22.430559]], "positions": [[-0.900266, 1.562659, 17.299248], [1.403379, 2.722577, 18.505559], [3.626514, 4.017454, 19.21225], [-0.82319, 1.432791, 20.157596], [1.39836, 2.728034, 21.085466], [3.630454, 4.008203, 21.99138], [1.105607, 0.66361, 0.463664], [3.337702, 1.943779, 1.369579], [5.559251, 3.239023, 2.297448], [1.109548, 0.654359, 3.242795], [3.332682, 1.949237, 3.949485], [5.636327, 3.109155, 5.155797], [1.253321, 2.978602, 16.075356], [5.714002, 8.118224, 15.353528], [3.479322, 1.69687, 14.428457], [1.25583, 2.973703, 13.498294], [5.709014, 8.126909, 12.601157], [3.481327, 1.693572, 11.690782], [1.254734, 2.978241, 10.764262], [1.255211, 0.404198, 9.853887], [3.480231, 1.69811, 8.95675], [1.256739, 2.974943, 8.026587], [1.250223, 0.412883, 7.101516], [3.48274, 1.693211, 6.379689], [1.327898, 5.421952, 17.299248], [3.631543, 6.58187, 18.505559], [5.854678, 7.876748, 19.21225], [1.404974, 5.292084, 20.157596], [3.626524, 6.587328, 21.085466], [5.858618, 7.867497, 21.99138], [3.333771, 4.522904, 0.463664], [5.565866, 5.803073, 1.369579], [7.787415, 7.098316, 2.297448], [3.337712, 4.513653, 3.242795], [5.560846, 5.80853, 3.949485], [7.864491, 6.968448, 5.155797], [3.481485, 6.837896, 16.075356], [3.485838, 4.258931, 15.353528], [5.707486, 5.556164, 14.428457], [3.483994, 6.832996, 13.498294], [3.48085, 4.267615, 12.601157], [5.709491, 5.552866, 11.690782], [3.482898, 6.837535, 10.764262], [3.483375, 4.263492, 9.853887], [5.708395, 5.557404, 8.95675], [3.484903, 6.834237, 8.026587], [3.478387, 4.272176, 7.101516], [5.710904, 5.552505, 6.379689], [3.556062, 1.562659, 17.299248], [5.859707, 2.722577, 18.505559], [8.082842, 4.017454, 19.21225], [3.633139, 1.432791, 20.157596], [5.854688, 2.728034, 21.085466], [8.086783, 4.008203, 21.99138], [5.561936, 0.66361, 0.463664], [7.79403, 1.943779, 1.369579], [10.01558, 3.239023, 2.297448], [5.565876, 0.654359, 3.242795], [7.789011, 1.949237, 3.949485], [10.092656, 3.109155, 5.155797], [5.70965, 2.978602, 16.075356], [10.17033, 8.118224, 15.353528], [7.935651, 1.69687, 14.428457], [5.712159, 2.973703, 13.498294], [10.165342, 8.126909, 12.601157], [7.937656, 1.693572, 11.690782], [5.711063, 2.978241, 10.764262], [5.71154, 0.404198, 9.853887], [7.936559, 1.69811, 8.95675], [5.713068, 2.974943, 8.026587], [5.706552, 0.412883, 7.101516], [7.939069, 1.693211, 6.379689], [5.784226, 5.421952, 17.299248], [8.087871, 6.58187, 18.505559], [10.311006, 7.876748, 19.21225], [5.861303, 5.292084, 20.157596], [8.082852, 6.587328, 21.085466], [10.314947, 7.867497, 21.99138], [7.7901, 4.522904, 0.463664], [10.022194, 5.803073, 1.369579], [12.243744, 7.098316, 2.297448], [7.79404, 4.513653, 3.242795], [10.017175, 5.80853, 3.949485], [12.32082, 6.968448, 5.155797], [7.937814, 6.837896, 16.075356], [7.942166, 4.258931, 15.353528], [10.163815, 5.556164, 14.428457], [7.940323, 6.832996, 13.498294], [7.937178, 4.267615, 12.601157], [10.16582, 5.552866, 11.690782], [7.939227, 6.837535, 10.764262], [7.939704, 4.263492, 9.853887], [10.164723, 5.557404, 8.95675], [7.941232, 6.834237, 8.026587], [7.934716, 4.272176, 7.101516], [10.167233, 5.552505, 6.379689]]}}, {"cell": "Σ3(111) tilt boundary with one In", "site": "in place of one Mo, 0.0 Å from site 3, 14 neighbours at 2.86–3.32 Å and the next at 4.45", "energy_from_the_grain_eV": -1.208, "k_mesh": [5, 5, 2], "energy_eV": -477516.01119059767, "stress_GPa": [[1.3837, 0.0042, 0.1666], [0.0042, 1.3675, -0.3112], [0.1666, -0.3112, 0.1084]], "total_site_moment_bohr_magnetons": 0.0, "start_made_by": "relaxation in the learned potential PET-OMat", "start_angstrom": {"symbols": ["Mo", "Mo", "Mo", "Mo", "Mo", "Mo", "Mo", "Mo", "Mo", "Mo", "Mo", "Mo", "Mo", "Mo", "Mo", "Mo", "Mo", "Mo", "Mo", "Mo", "Mo", "Mo", "Mo", "Mo", "Mo", "Mo", "Mo", "Mo", "Mo", "Mo", "Mo", "Mo", "Mo", "Mo", "Mo", "Mo", "Mo", "Mo", "Mo", "Mo", "Mo", "Mo", "Mo", "Mo", "Mo", "Mo", "Mo", "Mo", "In", "Mo", "Mo", "Mo", "Mo", "Mo", "Mo", "Mo", "Mo", "Mo", "Mo", "Mo", "Mo", "Mo", "Mo", "Mo", "Mo", "Mo", "Mo", "Mo", "Mo", "Mo", "Mo", "Mo", "Mo", "Mo", "Mo", "Mo", "Mo", "Mo", "Mo", "Mo", "Mo", "Mo", "Mo", "Mo", "Mo", "Mo", "Mo", "Mo", "Mo", "Mo", "Mo", "Mo", "Mo", "Mo", "Mo", "Mo"], "cell": [[8.912657, 0.0, 0.0], [4.456328, 7.718587, 0.0], [-1.931076, 0.771859, 22.430559]], "positions": [[-0.896989, 1.543314, 17.311573], [1.328362, 2.77438, 18.563716], [3.626459, 4.034645, 19.205571], [-0.822952, 1.433866, 20.195517], [1.390319, 2.75286, 21.10529], [3.633403, 4.025792, 22.004467], [1.107427, 0.676866, 0.478557], [3.339624, 1.961603, 1.383555], [5.561635, 3.253504, 2.308819], [1.111748, 0.670431, 3.255514], [3.334265, 1.967166, 3.95871], [5.637756, 3.114661, 5.162007], [1.229659, 2.996574, 16.086326], [5.711193, 8.108411, 15.354875], [3.481454, 1.685874, 14.389169], [1.250999, 2.967395, 13.496502], [5.70975, 8.119655, 12.594858], [3.482172, 1.683722, 11.689353], [1.254445, 2.969418, 10.763367], [1.257254, 0.397648, 9.853139], [3.479606, 1.691291, 8.953103], [1.25573, 2.968129, 8.026979], [1.2493, 0.407227, 7.10174], [3.482158, 1.687842, 6.384481], [1.349498, 5.437008, 17.303556], [3.629434, 6.606237, 18.510795], [5.854081, 7.894073, 19.218599], [1.420246, 5.319234, 20.188181], [3.630613, 6.601418, 21.088256], [5.862282, 7.884791, 22.007386], [3.339229, 4.543127, 0.478085], [5.567954, 5.820336, 1.381142], [7.792379, 7.116932, 2.309182], [3.340513, 4.530798, 3.254606], [5.563722, 5.825683, 3.957703], [7.865228, 6.971709, 5.162077], [3.485181, 6.824107, 16.081661], [3.486031, 4.259108, 15.344448], [5.690925, 5.554648, 14.398611], [3.481245, 6.828114, 13.504932], [3.480082, 4.256185, 12.591478], [5.705453, 5.546246, 11.685653], [3.482691, 6.829409, 10.762332], [3.483283, 4.252595, 9.852877], [5.707475, 5.550252, 8.955806], [3.484396, 6.827142, 8.028631], [3.477628, 4.266768, 7.101516], [5.70959, 5.547692, 6.383638], [3.565666, 1.571282, 17.300939], [5.919805, 2.75339, 18.527497], [8.07177, 4.054197, 19.224824], [3.634656, 1.453901, 20.206354], [5.862204, 2.751855, 21.100714], [8.086843, 4.028933, 22.007052], [5.563053, 0.682317, 0.475625], [7.795439, 1.961938, 1.381095], [10.017451, 3.25657, 2.309346], [5.568505, 0.670365, 3.26297], [7.792477, 1.967258, 3.958888], [10.093653, 3.113944, 5.161441], [5.752482, 3.01835, 16.057605], [10.16866, 8.10829, 15.370706], [7.937019, 1.672221, 14.419016], [5.720621, 2.967763, 13.492176], [10.165718, 8.118454, 12.599205], [7.938258, 1.680156, 11.687855], [5.711738, 2.969093, 10.762576], [5.709566, 0.397586, 9.85318], [7.936574, 1.690166, 8.957332], [5.713034, 2.968113, 8.027446], [5.70635, 0.407062, 7.101999], [7.938041, 1.687354, 6.383876], [5.764515, 5.440322, 17.293871], [8.103278, 6.565598, 18.505876], [10.320501, 7.891302, 19.232259], [5.85038, 5.318838, 20.17741], [8.083851, 6.600326, 21.097462], [10.314574, 7.885856, 22.011481], [7.788452, 4.543174, 0.476703], [10.023578, 5.820714, 1.380654], [12.243203, 7.117225, 2.309816], [7.796083, 4.530617, 3.2531], [10.019532, 5.824487, 3.959205], [12.322438, 6.972366, 5.162374], [7.923262, 6.745476, 16.029807], [7.954728, 4.23173, 15.348942], [10.178346, 5.553874, 14.40936], [7.941449, 6.812952, 13.488097], [7.939407, 4.255535, 12.595276], [10.170242, 5.545964, 11.686546], [7.93969, 6.828674, 10.760581], [7.939854, 4.255083, 9.852458], [10.1653, 5.550019, 8.956645], [7.940565, 6.826777, 8.027695], [7.934062, 4.266135, 7.102789], [10.166401, 5.547704, 6.384437]]}, "relaxed_by_dft_angstrom": {"symbols": ["Mo", "Mo", "Mo", "Mo", "Mo", "Mo", "Mo", "Mo", "Mo", "Mo", "Mo", "Mo", "Mo", "Mo", "Mo", "Mo", "Mo", "Mo", "Mo", "Mo", "Mo", "Mo", "Mo", "Mo", "Mo", "Mo", "Mo", "Mo", "Mo", "Mo", "Mo", "Mo", "Mo", "Mo", "Mo", "Mo", "Mo", "Mo", "Mo", "Mo", "Mo", "Mo", "Mo", "Mo", "Mo", "Mo", "Mo", "Mo", "In", "Mo", "Mo", "Mo", "Mo", "Mo", "Mo", "Mo", "Mo", "Mo", "Mo", "Mo", "Mo", "Mo", "Mo", "Mo", "Mo", "Mo", "Mo", "Mo", "Mo", "Mo", "Mo", "Mo", "Mo", "Mo", "Mo", "Mo", "Mo", "Mo", "Mo", "Mo", "Mo", "Mo", "Mo", "Mo", "Mo", "Mo", "Mo", "Mo", "Mo", "Mo", "Mo", "Mo", "Mo", "Mo", "Mo", "Mo"], "cell": [[8.912657, 0.0, 0.0], [4.456328, 7.718587, 0.0], [-1.931076, 0.771859, 22.430559]], "positions": [[-0.899984, 1.540007, 17.299866], [1.310338, 2.806191, 18.568676], [3.612585, 4.048432, 19.234105], [-0.837989, 1.455881, 20.188006], [1.375893, 2.771968, 21.121964], [3.620098, 4.041661, 22.005727], [1.095271, 0.693472, 0.491012], [3.32826, 1.97709, 1.388073], [5.551221, 3.267461, 2.315081], [1.10218, 0.681135, 3.265863], [3.326355, 1.979786, 3.962041], [5.636178, 3.117659, 5.162901], [1.234442, 2.969948, 16.07164], [5.728059, 8.089354, 15.338038], [3.494278, 1.665096, 14.39956], [1.256632, 2.95508, 13.479683], [5.723676, 8.102565, 12.593647], [3.492373, 1.669102, 11.676087], [1.263452, 2.956547, 10.757124], [1.266954, 0.385929, 9.847536], [3.487199, 1.680484, 8.950285], [1.262181, 2.958162, 8.020993], [1.25348, 0.397497, 7.092305], [3.489164, 1.678487, 6.382491], [1.353974, 5.441795, 17.302345], [3.616434, 6.623734, 18.518516], [5.844369, 7.915462, 19.24109], [1.402201, 5.342151, 20.184072], [3.620771, 6.618795, 21.094375], [5.851703, 7.906526, 22.007131], [3.328274, 4.562973, 0.490132], [5.557459, 5.836574, 1.379763], [7.782757, 7.133142, 2.31685], [3.330868, 4.542647, 3.263861], [5.558714, 5.833701, 3.960936], [7.863329, 6.974667, 5.162684], [3.496488, 6.807016, 16.073989], [3.500239, 4.239267, 15.33004], [5.706714, 5.532609, 14.40592], [3.492998, 6.813454, 13.500217], [3.492531, 4.237101, 12.592302], [5.715125, 5.531231, 11.676895], [3.492023, 6.816048, 10.764007], [3.491843, 4.239289, 9.846546], [5.714612, 5.539578, 8.951735], [3.490863, 6.817772, 8.026645], [3.483319, 4.259979, 7.092852], [5.715762, 5.539558, 6.381762], [3.56015, 1.571166, 17.298419], [5.901822, 2.790272, 18.541743], [8.062839, 4.065379, 19.253263], [3.619437, 1.47357, 20.190922], [5.856335, 2.772697, 21.118256], [8.075153, 4.046714, 22.012902], [5.552238, 0.70016, 0.492116], [7.786811, 1.976929, 1.386763], [10.008962, 3.271135, 2.316107], [5.558965, 0.682508, 3.267696], [7.783987, 1.981236, 3.961583], [10.0919, 3.117464, 5.16368], [5.777476, 2.982972, 16.045544], [10.176504, 8.092386, 15.349179], [7.951465, 1.65768, 14.414363], [5.737588, 2.954776, 13.475003], [10.174862, 8.10212, 12.594374], [7.949368, 1.664601, 11.677228], [5.720322, 2.956522, 10.755089], [5.717024, 0.385922, 9.848735], [7.943966, 1.678631, 8.952303], [5.720189, 2.958473, 8.021751], [5.71201, 0.397291, 7.092083], [7.943883, 1.676971, 6.380961], [5.760128, 5.440955, 17.305938], [8.078077, 6.58033, 18.520434], [10.305367, 7.910446, 19.25372], [5.840787, 5.339032, 20.177741], [8.071929, 6.609945, 21.114385], [10.300676, 7.906833, 22.008855], [7.776618, 4.561788, 0.489562], [10.014219, 5.835576, 1.386245], [12.234414, 7.132215, 2.319338], [7.787988, 4.542296, 3.261518], [10.010751, 5.837288, 3.963667], [12.3229, 6.973915, 5.162922], [7.94847, 6.722711, 16.023715], [7.961957, 4.219327, 15.329069], [10.189474, 5.529465, 14.410272], [7.953398, 6.791756, 13.47258], [7.949415, 4.239888, 12.588041], [10.181917, 5.530378, 11.677488], [7.948319, 6.815919, 10.754334], [7.948206, 4.243201, 9.84652], [10.173286, 5.539335, 8.952895], [7.947627, 6.816797, 8.023687], [7.939163, 4.257184, 7.096879], [10.173202, 5.538971, 6.383659]]}}, {"cell": "Σ3(111) tilt boundary with one In", "site": "in place of one Mo, 0.3 Å from site 2, 10 neighbours at 2.74–3.11 Å and the next at 3.35", "energy_from_the_grain_eV": -0.619, "k_mesh": [5, 5, 2], "energy_eV": -477515.4260123525, "stress_GPa": [[1.2944, -0.0003, 0.1719], [-0.0003, 1.2567, -0.2956], [0.1719, -0.2956, 0.2797]], "total_site_moment_bohr_magnetons": 0.0, "start_made_by": "relaxation in the learned potential PET-OMat", "start_angstrom": {"symbols": ["Mo", "Mo", "Mo", "Mo", "Mo", "Mo", "Mo", "Mo", "Mo", "Mo", "Mo", "Mo", "Mo", "Mo", "Mo", "Mo", "Mo", "Mo", "Mo", "Mo", "Mo", "Mo", "Mo", "Mo", "Mo", "Mo", "Mo", "Mo", "Mo", "Mo", "Mo", "Mo", "Mo", "Mo", "Mo", "Mo", "Mo", "Mo", "Mo", "Mo", "Mo", "Mo", "Mo", "Mo", "Mo", "Mo", "Mo", "Mo", "Mo", "Mo", "Mo", "Mo", "Mo", "Mo", "Mo", "Mo", "Mo", "Mo", "Mo", "Mo", "Mo", "Mo", "Mo", "Mo", "Mo", "Mo", "Mo", "Mo", "Mo", "Mo", "Mo", "Mo", "Mo", "Mo", "Mo", "Mo", "Mo", "Mo", "Mo", "Mo", "Mo", "In", "Mo", "Mo", "Mo", "Mo", "Mo", "Mo", "Mo", "Mo", "Mo", "Mo", "Mo", "Mo", "Mo", "Mo"], "cell": [[8.912657, 0.0, 0.0], [4.456328, 7.718587, 0.0], [-1.931076, 0.771859, 22.430559]], "positions": [[-0.896518, 1.564593, 17.300159], [1.422829, 2.710858, 18.503356], [3.646933, 4.005116, 19.211039], [-0.80632, 1.416336, 20.153879], [1.419924, 2.713127, 21.081432], [3.648081, 3.988432, 21.991477], [1.127358, 0.644723, 0.44407], [3.361174, 1.927274, 1.367125], [5.555343, 3.204102, 2.285034], [1.135194, 0.633328, 3.216495], [3.359338, 1.929527, 3.967222], [5.614519, 3.089288, 5.159869], [1.239101, 2.994669, 16.078938], [5.700334, 8.13405, 15.359802], [3.46355, 1.714583, 14.433282], [1.240508, 2.991489, 13.503651], [5.692419, 8.145438, 12.607396], [3.46391, 1.713614, 11.696716], [1.237697, 2.9985, 10.772334], [1.233297, 0.424181, 9.860627], [3.461676, 1.720412, 8.96277], [1.24133, 2.996041, 8.043987], [1.223094, 0.434593, 7.110416], [3.458068, 1.725356, 6.394944], [1.330421, 5.421279, 17.300131], [3.659361, 6.565535, 18.50434], [5.874846, 7.864381, 19.211084], [1.425907, 5.283039, 20.15412], [3.645212, 6.573559, 21.078856], [5.881555, 7.857322, 21.991753], [3.357385, 4.507145, 0.445211], [5.606783, 5.774931, 1.359598], [7.812237, 7.111902, 2.287788], [3.364641, 4.497654, 3.220485], [5.476884, 5.854914, 3.965688], [7.869692, 7.016174, 5.160144], [3.465393, 6.855031, 16.08066], [3.472277, 4.275689, 15.359655], [5.691688, 5.574035, 14.435028], [3.468116, 6.851259, 13.503012], [3.464617, 4.286992, 12.607338], [5.692001, 5.572945, 11.698649], [3.464355, 6.85887, 10.771864], [3.464609, 4.289592, 9.860859], [5.687227, 5.581, 8.966921], [3.462847, 6.859915, 8.02094], [3.457823, 4.303447, 7.108982], [5.703195, 5.567443, 6.394314], [3.558338, 1.564023, 17.30045], [5.879107, 2.718984, 18.503022], [8.103118, 4.005039, 19.211747], [3.658694, 1.415982, 20.153146], [5.87643, 2.71057, 21.076991], [8.114806, 3.988668, 21.992294], [5.58782, 0.644576, 0.44243], [7.817404, 1.946594, 1.362219], [10.072752, 3.202249, 2.285271], [5.591328, 0.63434, 3.211747], [7.811219, 1.790524, 3.957004], [10.117169, 3.093557, 5.158206], [5.694948, 2.993607, 16.077485], [10.156906, 8.134615, 15.359122], [7.920541, 1.714217, 14.43399], [5.695856, 2.991774, 13.502897], [10.14879, 8.14586, 12.606768], [7.920258, 1.713766, 11.698993], [5.691864, 2.998364, 10.771495], [5.695407, 0.424384, 9.859808], [7.917274, 1.720221, 8.965542], [5.686883, 2.995581, 8.041294], [5.694937, 0.433437, 7.106457], [7.920824, 1.750519, 6.398623], [5.788434, 5.421454, 17.297451], [8.099009, 6.565732, 18.503114], [10.331277, 7.864397, 19.194384], [5.882899, 5.277247, 20.177516], [8.106853, 6.573172, 21.077484], [10.3376, 7.85128, 21.99524], [7.814402, 4.506901, 0.439333], [10.028275, 5.775109, 1.361898], [12.270515, 7.076356, 2.233701], [7.827041, 4.484056, 3.597438], [10.155933, 5.861228, 3.96364], [12.317202, 6.984472, 5.137638], [7.925096, 6.855245, 16.078172], [7.928608, 4.275423, 15.359121], [10.148734, 5.573264, 14.433889], [7.92456, 6.85183, 13.502863], [7.92031, 4.28705, 12.609213], [10.14836, 5.572807, 11.69883], [7.921148, 6.859884, 10.770793], [7.920313, 4.28662, 9.867091], [10.146495, 5.580622, 8.965833], [7.920587, 6.866063, 8.038133], [7.912197, 4.300547, 7.142771], [10.126792, 5.561291, 6.394929]]}, "relaxed_by_dft_angstrom": {"symbols": ["Mo", "Mo", "Mo", "Mo", "Mo", "Mo", "Mo", "Mo", "Mo", "Mo", "Mo", "Mo", "Mo", "Mo", "Mo", "Mo", "Mo", "Mo", "Mo", "Mo", "Mo", "Mo", "Mo", "Mo", "Mo", "Mo", "Mo", "Mo", "Mo", "Mo", "Mo", "Mo", "Mo", "Mo", "Mo", "Mo", "Mo", "Mo", "Mo", "Mo", "Mo", "Mo", "Mo", "Mo", "Mo", "Mo", "Mo", "Mo", "Mo", "Mo", "Mo", "Mo", "Mo", "Mo", "Mo", "Mo", "Mo", "Mo", "Mo", "Mo", "Mo", "Mo", "Mo", "Mo", "Mo", "Mo", "Mo", "Mo", "Mo", "Mo", "Mo", "Mo", "Mo", "Mo", "Mo", "Mo", "Mo", "Mo", "Mo", "Mo", "Mo", "In", "Mo", "Mo", "Mo", "Mo", "Mo", "Mo", "Mo", "Mo", "Mo", "Mo", "Mo", "Mo", "Mo", "Mo"], "cell": [[8.912657, 0.0, 0.0], [4.456328, 7.718587, 0.0], [-1.931076, 0.771859, 22.430559]], "positions": [[-0.895246, 1.565967, 17.298445], [1.4244, 2.703551, 18.499624], [3.647398, 3.994857, 19.208911], [-0.806424, 1.407704, 20.143129], [1.424712, 2.705177, 21.081057], [3.649239, 3.977234, 21.976169], [1.132208, 0.633889, 0.446552], [3.364617, 1.917591, 1.346888], [5.559539, 3.188968, 2.290741], [1.146928, 0.630286, 3.182523], [3.367339, 1.922396, 3.988419], [5.623583, 3.103349, 5.146752], [1.238451, 2.998495, 16.077967], [5.698748, 8.136525, 15.363467], [3.459898, 1.719822, 14.431691], [1.238206, 2.997272, 13.507644], [5.688007, 8.150831, 12.612555], [3.46002, 1.71985, 11.700398], [1.234707, 3.006278, 10.780514], [1.224152, 0.431411, 9.863542], [3.456321, 1.728346, 8.974496], [1.237996, 3.006417, 8.049489], [1.221634, 0.442819, 7.114382], [3.455052, 1.728924, 6.420111], [1.329698, 5.422763, 17.295846], [3.668934, 6.557656, 18.501085], [5.879936, 7.862358, 19.212971], [1.429809, 5.280562, 20.142017], [3.647709, 6.565514, 21.073435], [5.88689, 7.853208, 21.973624], [3.363117, 4.499157, 0.447992], [5.614907, 5.765015, 1.351823], [7.820136, 7.105313, 2.290449], [3.367833, 4.480547, 3.183316], [5.477171, 5.845329, 3.973087], [7.866755, 6.995404, 5.158812], [3.457056, 6.860693, 16.082198], [3.47269, 4.279305, 15.363331], [5.689243, 5.578841, 14.443173], [3.466257, 6.855977, 13.502157], [3.461766, 4.293817, 12.612236], [5.691071, 5.578358, 11.702336], [3.459679, 6.866616, 10.781397], [3.459523, 4.302917, 9.863788], [5.67765, 5.591541, 8.975892], [3.457986, 6.867699, 7.997485], [3.455131, 4.306587, 7.10914], [5.712535, 5.575298, 6.406459], [3.556436, 1.566033, 17.294469], [5.883336, 2.722054, 18.502137], [8.109812, 3.996367, 19.210908], [3.666105, 1.407375, 20.140442], [5.881003, 2.701027, 21.075395], [8.122786, 3.978268, 21.978016], [5.59425, 0.633741, 0.445495], [7.821886, 1.950275, 1.364686], [10.081475, 3.188501, 2.293609], [5.588638, 0.630033, 3.179164], [7.820947, 1.771236, 3.973406], [10.109669, 3.102398, 5.147452], [5.691011, 2.988924, 16.077709], [10.155663, 8.138793, 15.353827], [7.919063, 1.719752, 14.437046], [5.69322, 2.998493, 13.505757], [10.14582, 8.151904, 12.611363], [7.91696, 1.723171, 11.7039], [5.684893, 3.006164, 10.779606], [5.693775, 0.432091, 9.862211], [7.91412, 1.720035, 8.980177], [5.67995, 3.007399, 8.047133], [5.688201, 0.442831, 7.115296], [7.912274, 1.776555, 6.421011], [5.789212, 5.42013, 17.308417], [8.093161, 6.555078, 18.499172], [10.334425, 7.85787, 19.182683], [5.886306, 5.269496, 20.173672], [8.113662, 6.56509, 21.074182], [10.341533, 7.844218, 21.991605], [7.818241, 4.497475, 0.442624], [10.025007, 5.762756, 1.357898], [12.276566, 7.06709, 2.248007], [7.828399, 4.479165, 3.557437], [10.172562, 5.849859, 3.975148], [12.313931, 6.986962, 5.09572], [7.929184, 6.863536, 16.077324], [7.9253, 4.279399, 15.363465], [10.145933, 5.576749, 14.435611], [7.921044, 6.855984, 13.505547], [7.915571, 4.292774, 12.614958], [10.141847, 5.577758, 11.702356], [7.91631, 6.869997, 10.780067], [7.915207, 4.295169, 9.861813], [10.148607, 5.590264, 8.977673], [7.914627, 6.875421, 8.04842], [7.91018, 4.3031, 7.17398], [10.10415, 5.56999, 6.413406]]}}, {"cell": "Σ3(111) tilt boundary with one In", "site": "in place of one Mo, 0.1 Å from site 1, with like sites only 2.45 Å apart, 11 neighbours at 2.56–3.01 Å and the next at 4.04", "energy_from_the_grain_eV": -0.156, "k_mesh": [5, 5, 2], "energy_eV": -477514.9500626168, "stress_GPa": [[1.368, 0.013, 0.0335], [0.013, 1.4355, -0.0781], [0.0335, -0.0781, -0.1986]], "total_site_moment_bohr_magnetons": 0.0, "start_made_by": "relaxation in the learned potential PET-OMat", "start_angstrom": {"symbols": ["Mo", "Mo", "Mo", "Mo", "Mo", "Mo", "Mo", "Mo", "Mo", "Mo", "Mo", "Mo", "Mo", "Mo", "Mo", "Mo", "Mo", "Mo", "Mo", "Mo", "Mo", "Mo", "Mo", "Mo", "Mo", "Mo", "Mo", "Mo", "Mo", "Mo", "Mo", "Mo", "Mo", "Mo", "Mo", "Mo", "Mo", "Mo", "Mo", "Mo", "Mo", "Mo", "Mo", "Mo", "Mo", "Mo", "Mo", "Mo", "Mo", "Mo", "Mo", "Mo", "Mo", "Mo", "Mo", "Mo", "Mo", "Mo", "Mo", "Mo", "Mo", "Mo", "Mo", "Mo", "Mo", "Mo", "Mo", "Mo", "Mo", "Mo", "Mo", "Mo", "Mo", "Mo", "Mo", "Mo", "Mo", "Mo", "Mo", "Mo", "Mo", "Mo", "In", "Mo", "Mo", "Mo", "Mo", "Mo", "Mo", "Mo", "Mo", "Mo", "Mo", "Mo", "Mo", "Mo"], "cell": [[8.912657, 0.0, 0.0], [4.456328, 7.718587, 0.0], [-1.931076, 0.771859, 22.430559]], "positions": [[-0.897721, 1.56316, 17.299335], [1.423622, 2.703775, 18.501335], [3.647771, 3.998997, 19.202823], [-0.800612, 1.411843, 20.146913], [1.415086, 2.703363, 21.079115], [3.654463, 3.985258, 21.979883], [1.130985, 0.637505, 0.47759], [3.347602, 1.911318, 1.351231], [5.586513, 3.211868, 2.267556], [1.135981, 0.628586, 3.233201], [3.363214, 1.92828, 3.947931], [5.637707, 3.110553, 5.186938], [1.23833, 3.001059, 16.081251], [5.698799, 8.140646, 15.364124], [3.463165, 1.720946, 14.438509], [1.239338, 2.996123, 13.509331], [5.691489, 8.15243, 12.615147], [3.464588, 1.721103, 11.706626], [1.236422, 3.00589, 10.781072], [1.235433, 0.433416, 9.881501], [3.46208, 1.729461, 8.973417], [1.235871, 3.000312, 8.058225], [1.225725, 0.450597, 7.151432], [3.452585, 1.71712, 6.391627], [1.331417, 5.422193, 17.298298], [3.652533, 6.56397, 18.501673], [5.877146, 7.857831, 19.20376], [1.428644, 5.27059, 20.145884], [3.648987, 6.571978, 21.07917], [5.879391, 7.846148, 21.97116], [3.365678, 4.494362, 0.448073], [5.59055, 5.795034, 1.351799], [7.826745, 7.064113, 2.30542], [3.443662, 4.446266, 3.203663], [5.584308, 5.775311, 3.950955], [7.792559, 7.004631, 5.217829], [3.465717, 6.859042, 16.08143], [3.471686, 4.280657, 15.363815], [5.691126, 5.579531, 14.438769], [3.469156, 6.858031, 13.509295], [3.464339, 4.292639, 12.615284], [5.691129, 5.577606, 11.706643], [3.46452, 6.864656, 10.780585], [3.466215, 4.290948, 9.872883], [5.688344, 5.58494, 8.971596], [3.467304, 6.867466, 8.058456], [3.452242, 4.306837, 7.118535], [5.689853, 5.599147, 6.394999], [3.558893, 1.56444, 17.298711], [5.881177, 2.703948, 18.501501], [8.104055, 4.00052, 19.202357], [3.655604, 1.414072, 20.146239], [5.883237, 2.703023, 21.07931], [8.110662, 3.980352, 21.971275], [5.586032, 0.646832, 0.447344], [7.833001, 1.912016, 1.351749], [10.040725, 3.222227, 2.300503], [5.58844, 0.710921, 3.198857], [7.807284, 1.926681, 3.945695], [10.097804, 3.047828, 5.206549], [5.694159, 3.000363, 16.081699], [10.15683, 8.140718, 15.363011], [7.919445, 1.720382, 14.439816], [5.695751, 2.997943, 13.507968], [10.148532, 8.153131, 12.615063], [7.918535, 1.720593, 11.707253], [5.691946, 3.006417, 10.780747], [5.692298, 0.434963, 9.874712], [7.914406, 1.72949, 8.975139], [5.69226, 3.006814, 8.038158], [5.687447, 0.443105, 7.137211], [7.923548, 1.719588, 6.388819], [5.785966, 5.421674, 17.298759], [8.108298, 6.563309, 18.486946], [10.331069, 7.85788, 19.203169], [5.882424, 5.270342, 20.146596], [8.105581, 6.565323, 21.057038], [10.34229, 7.846482, 21.971228], [7.807652, 4.494995, 0.447667], [10.046838, 5.778761, 1.26164], [12.257373, 7.065299, 2.303754], [7.744073, 4.453121, 3.204804], [10.050996, 5.772322, 3.928281], [12.386339, 6.994428, 5.210778], [7.923155, 6.859902, 16.0726], [7.927741, 4.280074, 15.363483], [10.147901, 5.579627, 14.435301], [7.922272, 6.85813, 13.505074], [7.919379, 4.29212, 12.6152], [10.14832, 5.578873, 11.713311], [7.920115, 6.865071, 10.780252], [7.918517, 4.290965, 9.874208], [10.144918, 5.585541, 8.997524], [7.916177, 6.867736, 8.059462], [7.91922, 4.304998, 7.126804], [10.146841, 5.576309, 6.471241]]}, "relaxed_by_dft_angstrom": {"symbols": ["Mo", "Mo", "Mo", "Mo", "Mo", "Mo", "Mo", "Mo", "Mo", "Mo", "Mo", "Mo", "Mo", "Mo", "Mo", "Mo", "Mo", "Mo", "Mo", "Mo", "Mo", "Mo", "Mo", "Mo", "Mo", "Mo", "Mo", "Mo", "Mo", "Mo", "Mo", "Mo", "Mo", "Mo", "Mo", "Mo", "Mo", "Mo", "Mo", "Mo", "Mo", "Mo", "Mo", "Mo", "Mo", "Mo", "Mo", "Mo", "Mo", "Mo", "Mo", "Mo", "Mo", "Mo", "Mo", "Mo", "Mo", "Mo", "Mo", "Mo", "Mo", "Mo", "Mo", "Mo", "Mo", "Mo", "Mo", "Mo", "Mo", "Mo", "Mo", "Mo", "Mo", "Mo", "Mo", "Mo", "Mo", "Mo", "Mo", "Mo", "Mo", "Mo", "In", "Mo", "Mo", "Mo", "Mo", "Mo", "Mo", "Mo", "Mo", "Mo", "Mo", "Mo", "Mo", "Mo"], "cell": [[8.912657, 0.0, 0.0], [4.456328, 7.718587, 0.0], [-1.931076, 0.771859, 22.430559]], "positions": [[-0.898823, 1.564694, 17.29529], [1.421841, 2.697249, 18.499821], [3.648087, 3.997189, 19.201999], [-0.801256, 1.411377, 20.145467], [1.415155, 2.708356, 21.080072], [3.65244, 3.988077, 21.980315], [1.129113, 0.639522, 0.483084], [3.329404, 1.90918, 1.351759], [5.58342, 3.21698, 2.24987], [1.128725, 0.637772, 3.295769], [3.377186, 1.949177, 3.94899], [5.63593, 3.116906, 5.168262], [1.238921, 3.003199, 16.083079], [5.699939, 8.140906, 15.367243], [3.462341, 1.721406, 14.44274], [1.240681, 2.995575, 13.510736], [5.69099, 8.152421, 12.617783], [3.466155, 1.718077, 11.705937], [1.236919, 3.006156, 10.784271], [1.236915, 0.431035, 9.881324], [3.46193, 1.722581, 8.983908], [1.239684, 2.996168, 8.052513], [1.229415, 0.441804, 7.156277], [3.455557, 1.699095, 6.391261], [1.331028, 5.422166, 17.291833], [3.654074, 6.56495, 18.50099], [5.876388, 7.857153, 19.213591], [1.429263, 5.269285, 20.136596], [3.645804, 6.570439, 21.079499], [5.874714, 7.849197, 21.962539], [3.362658, 4.499688, 0.444662], [5.585993, 5.817095, 1.353313], [7.820687, 7.072867, 2.324946], [3.438126, 4.456002, 3.186257], [5.57959, 5.762369, 3.954195], [7.834745, 6.981372, 5.249715], [3.464624, 6.859338, 16.083137], [3.473023, 4.280604, 15.365303], [5.690586, 5.581606, 14.442053], [3.470069, 6.85684, 13.51124], [3.465344, 4.291927, 12.618691], [5.692977, 5.575941, 11.705541], [3.463424, 6.86243, 10.784305], [3.465532, 4.28731, 9.873171], [5.691699, 5.582534, 8.983548], [3.470724, 6.859802, 8.059049], [3.467373, 4.291579, 7.121947], [5.699479, 5.597032, 6.398718], [3.559518, 1.562608, 17.299029], [5.882774, 2.69975, 18.500866], [8.103364, 3.999343, 19.207578], [3.65491, 1.413341, 20.137515], [5.879076, 2.706952, 21.08054], [8.10956, 3.980086, 21.963235], [5.58231, 0.648815, 0.443211], [7.841825, 1.909922, 1.350552], [10.036563, 3.224784, 2.306298], [5.580253, 0.727305, 3.187054], [7.786392, 1.947412, 3.943228], [10.099309, 3.090721, 5.210128], [5.693515, 3.002274, 16.083072], [10.156937, 8.141243, 15.36336], [7.920418, 1.720993, 14.444584], [5.696192, 2.997715, 13.509053], [10.148914, 8.154125, 12.618753], [7.91961, 1.718127, 11.70655], [5.692448, 3.00525, 10.779192], [5.695193, 0.429596, 9.874008], [7.92043, 1.723095, 8.985392], [5.695833, 2.998795, 8.039739], [5.694376, 0.44213, 7.146399], [7.930132, 1.706455, 6.384893], [5.787228, 5.421839, 17.29685], [8.108531, 6.560242, 18.484142], [10.330754, 7.85739, 19.209205], [5.881335, 5.269774, 20.137972], [8.103663, 6.566756, 21.056236], [10.34386, 7.848936, 21.962852], [7.804807, 4.501342, 0.443985], [10.039254, 5.788838, 1.227706], [12.255971, 7.075233, 2.314797], [7.73415, 4.463378, 3.190026], [10.050084, 5.778671, 3.881615], [12.350125, 6.97444, 5.227349], [7.923992, 6.859958, 16.070006], [7.92825, 4.279906, 15.364358], [10.147985, 5.580633, 14.438723], [7.923377, 6.85681, 13.50666], [7.918409, 4.291403, 12.618578], [10.149324, 5.577594, 11.706734], [7.922919, 6.862497, 10.784444], [7.92333, 4.286381, 9.873655], [10.14871, 5.578985, 8.999498], [7.922741, 6.859378, 8.062554], [7.916476, 4.28836, 7.131812], [10.153488, 5.573175, 6.434298]]}}, {"cell": "clean Σ5(310) tilt boundary", "k_mesh": [4, 3, 2], "energy_eV": -536478.7036538422, "stress_GPa": [[3.341, 0.0, -0.0], [0.0, 1.9473, -0.0], [-0.0, -0.0, 0.4191]], "total_site_moment_bohr_magnetons": 0.0, "start_made_by": "relaxation in the learned potential PET-OMat", "start_angstrom": {"symbols": ["Mo", "Mo", "Mo", "Mo", "Mo", "Mo", "Mo", "Mo", "Mo", "Mo", "Mo", "Mo", "Mo", "Mo", "Mo", "Mo", "Mo", "Mo", "Mo", "Mo", "Mo", "Mo", "Mo", "Mo", "Mo", "Mo", "Mo", "Mo", "Mo", "Mo", "Mo", "Mo", "Mo", "Mo", "Mo", "Mo", "Mo", "Mo", "Mo", "Mo", "Mo", "Mo", "Mo", "Mo", "Mo", "Mo", "Mo", "Mo", "Mo", "Mo", "Mo", "Mo", "Mo", "Mo", "Mo", "Mo", "Mo", "Mo", "Mo", "Mo", "Mo", "Mo", "Mo", "Mo", "Mo", "Mo", "Mo", "Mo", "Mo", "Mo", "Mo", "Mo", "Mo", "Mo", "Mo", "Mo", "Mo", "Mo", "Mo", "Mo", "Mo", "Mo", "Mo", "Mo", "Mo", "Mo", "Mo", "Mo", "Mo", "Mo", "Mo", "Mo", "Mo", "Mo", "Mo", "Mo", "Mo", "Mo", "Mo", "Mo", "Mo", "Mo", "Mo", "Mo", "Mo", "Mo", "Mo", "Mo"], "cell": [[9.4533, 0.0, 0.0], [0.0, 9.964653, 0.0], [0.0, 0.0, 18.447028]], "positions": [[1.595761, 3.231498, 14.533209], [3.253524, 1.236072, 15.439747], [3.229547, 4.246029, 16.446156], [1.664673, 2.236497, 17.459469], [0.089123, 0.262707, 18.42249], [3.229547, 3.235501, 0.988775], [1.677974, 1.263132, 1.995184], [1.595761, 4.250032, 2.901722], [3.5426, 2.213315, 4.105708], [1.96705, 0.285889, 13.329222], [2.338338, 3.231498, 12.125236], [0.680576, 1.236072, 11.218698], [3.855652, 4.246029, 10.212289], [2.269427, 2.236497, 9.198976], [0.693877, 0.262707, 8.235955], [3.855652, 3.235501, 7.222642], [2.256126, 1.263132, 6.216233], [2.338338, 4.250032, 5.309695], [3.171311, 8.213825, 14.533209], [4.829074, 6.218399, 15.439747], [4.805097, 9.228356, 16.446156], [3.240223, 7.218823, 17.459469], [1.664673, 5.245033, 18.42249], [4.805097, 8.217828, 0.988775], [3.253524, 6.245458, 1.995184], [3.171311, 9.232358, 2.901722], [5.11815, 7.195641, 4.105708], [3.5426, 5.268216, 13.329222], [3.913888, 8.213825, 12.125236], [2.256126, 6.218399, 11.218698], [5.431202, 9.228356, 10.212289], [3.844977, 7.218823, 9.198976], [2.269427, 5.245033, 8.235955], [5.431202, 8.217828, 7.222642], [3.831676, 6.245458, 6.216233], [3.913888, 9.232358, 5.309695], [4.746861, 3.231498, 14.533209], [6.404624, 1.236072, 15.439747], [6.380647, 4.246029, 16.446156], [4.815773, 2.236497, 17.459469], [3.240223, 0.262707, 18.42249], [6.380647, 3.235501, 0.988775], [4.829074, 1.263132, 1.995184], [4.746861, 4.250032, 2.901722], [6.6937, 2.213315, 4.105708], [5.11815, 0.285889, 13.329222], [5.489438, 3.231498, 12.125236], [3.831676, 1.236072, 11.218698], [7.006752, 4.246029, 10.212289], [5.420527, 2.236497, 9.198976], [3.844977, 0.262707, 8.235955], [7.006752, 3.235501, 7.222642], [5.407226, 1.263132, 6.216233], [5.489438, 4.250032, 5.309695], [6.322411, 8.213825, 14.533209], [7.980174, 6.218399, 15.439747], [7.956197, 9.228356, 16.446156], [6.391323, 7.218823, 17.459469], [4.815773, 5.245033, 18.42249], [7.956197, 8.217828, 0.988775], [6.404624, 6.245458, 1.995184], [6.322411, 9.232358, 2.901722], [8.26925, 7.195641, 4.105708], [6.6937, 5.268216, 13.329222], [7.064988, 8.213825, 12.125236], [5.407226, 6.218399, 11.218698], [8.582302, 9.228356, 10.212289], [6.996077, 7.218823, 9.198976], [5.420527, 5.245033, 8.235955], [8.582302, 8.217828, 7.222642], [6.982776, 6.245458, 6.216233], [7.064988, 9.232358, 5.309695], [7.897961, 3.231498, 14.533209], [0.102424, 1.236072, 15.439747], [0.078447, 4.246029, 16.446156], [7.966873, 2.236497, 17.459469], [6.391323, 0.262707, 18.42249], [0.078447, 3.235501, 0.988775], [7.980174, 1.263132, 1.995184], [7.897961, 4.250032, 2.901722], [0.3915, 2.213315, 4.105708], [8.26925, 0.285889, 13.329222], [8.640538, 3.231498, 12.125236], [6.982776, 1.236072, 11.218698], [0.704552, 4.246029, 10.212289], [8.571627, 2.236497, 9.198976], [6.996077, 0.262707, 8.235955], [0.704552, 3.235501, 7.222642], [8.558326, 1.263132, 6.216233], [8.640538, 4.250032, 5.309695], [0.020211, 8.213825, 14.533209], [1.677974, 6.218399, 15.439747], [1.653997, 9.228356, 16.446156], [0.089123, 7.218823, 17.459469], [7.966873, 5.245033, 18.42249], [1.653997, 8.217828, 0.988775], [0.102424, 6.245458, 1.995184], [0.020211, 9.232358, 2.901722], [1.96705, 7.195641, 4.105708], [0.3915, 5.268216, 13.329222], [0.762788, 8.213825, 12.125236], [8.558326, 6.218399, 11.218698], [2.280102, 9.228356, 10.212289], [0.693877, 7.218823, 9.198976], [8.571627, 5.245033, 8.235955], [2.280102, 8.217828, 7.222642], [0.680576, 6.245458, 6.216233], [0.762788, 9.232358, 5.309695]]}, "relaxed_by_dft_angstrom": {"symbols": ["Mo", "Mo", "Mo", "Mo", "Mo", "Mo", "Mo", "Mo", "Mo", "Mo", "Mo", "Mo", "Mo", "Mo", "Mo", "Mo", "Mo", "Mo", "Mo", "Mo", "Mo", "Mo", "Mo", "Mo", "Mo", "Mo", "Mo", "Mo", "Mo", "Mo", "Mo", "Mo", "Mo", "Mo", "Mo", "Mo", "Mo", "Mo", "Mo", "Mo", "Mo", "Mo", "Mo", "Mo", "Mo", "Mo", "Mo", "Mo", "Mo", "Mo", "Mo", "Mo", "Mo", "Mo", "Mo", "Mo", "Mo", "Mo", "Mo", "Mo", "Mo", "Mo", "Mo", "Mo", "Mo", "Mo", "Mo", "Mo", "Mo", "Mo", "Mo", "Mo", "Mo", "Mo", "Mo", "Mo", "Mo", "Mo", "Mo", "Mo", "Mo", "Mo", "Mo", "Mo", "Mo", "Mo", "Mo", "Mo", "Mo", "Mo", "Mo", "Mo", "Mo", "Mo", "Mo", "Mo", "Mo", "Mo", "Mo", "Mo", "Mo", "Mo", "Mo", "Mo", "Mo", "Mo", "Mo", "Mo"], "cell": [[9.4533, 0.0, 0.0], [0.0, 9.964653, 0.0], [0.0, 0.0, 18.447028]], "positions": [[1.545399, 3.231397, 14.525687], [3.215386, 1.236383, 15.444027], [3.210681, 4.246553, 16.451432], [1.638104, 2.239576, 17.453276], [0.062554, 0.259628, 18.428683], [3.210681, 3.234977, 0.983498], [1.639836, 1.262821, 1.990903], [1.545399, 4.250133, 2.909244], [3.5426, 2.216938, 4.105708], [1.96705, 0.282266, 13.329222], [2.388701, 3.231397, 12.132758], [0.718713, 1.236383, 11.214417], [3.874518, 4.246553, 10.207012], [2.295996, 2.239576, 9.205169], [0.720446, 0.259628, 8.229762], [3.874518, 3.234977, 7.227918], [2.294263, 1.262821, 6.220513], [2.388701, 4.250133, 5.302173], [3.120949, 8.213724, 14.525687], [4.790936, 6.218709, 15.444027], [4.786231, 9.22888, 16.451432], [3.213654, 7.221902, 17.453276], [1.638104, 5.241955, 18.428683], [4.786231, 8.217304, 0.983498], [3.215386, 6.245147, 1.990903], [3.120949, 9.23246, 2.909244], [5.11815, 7.199264, 4.105708], [3.5426, 5.264593, 13.329222], [3.964251, 8.213724, 12.132758], [2.294263, 6.218709, 11.214417], [5.450068, 9.22888, 10.207012], [3.871546, 7.221902, 9.205169], [2.295996, 5.241955, 8.229762], [5.450068, 8.217304, 7.227918], [3.869813, 6.245147, 6.220513], [3.964251, 9.23246, 5.302173], [4.696499, 3.231397, 14.525687], [6.366486, 1.236383, 15.444027], [6.361781, 4.246553, 16.451432], [4.789204, 2.239576, 17.453276], [3.213654, 0.259628, 18.428683], [6.361781, 3.234977, 0.983498], [4.790936, 1.262821, 1.990903], [4.696499, 4.250133, 2.909244], [6.6937, 2.216938, 4.105708], [5.11815, 0.282266, 13.329222], [5.539801, 3.231397, 12.132758], [3.869813, 1.236383, 11.214417], [7.025618, 4.246553, 10.207012], [5.447096, 2.239576, 9.205169], [3.871546, 0.259628, 8.229762], [7.025618, 3.234977, 7.227918], [5.445363, 1.262821, 6.220513], [5.539801, 4.250133, 5.302173], [6.272049, 8.213724, 14.525687], [7.942036, 6.218709, 15.444027], [7.937331, 9.22888, 16.451432], [6.364754, 7.221902, 17.453276], [4.789204, 5.241955, 18.428683], [7.937331, 8.217304, 0.983498], [6.366486, 6.245147, 1.990903], [6.272049, 9.23246, 2.909244], [8.26925, 7.199264, 4.105708], [6.6937, 5.264593, 13.329222], [7.115351, 8.213724, 12.132758], [5.445363, 6.218709, 11.214417], [8.601168, 9.22888, 10.207012], [7.022646, 7.221902, 9.205169], [5.447096, 5.241955, 8.229762], [8.601168, 8.217304, 7.227918], [7.020913, 6.245147, 6.220513], [7.115351, 9.23246, 5.302173], [7.847599, 3.231397, 14.525687], [0.064286, 1.236383, 15.444027], [0.059581, 4.246553, 16.451432], [7.940304, 2.239576, 17.453276], [6.364754, 0.259628, 18.428683], [0.059581, 3.234977, 0.983498], [7.942036, 1.262821, 1.990903], [7.847599, 4.250133, 2.909244], [0.3915, 2.216938, 4.105708], [8.26925, 0.282266, 13.329222], [8.690901, 3.231397, 12.132758], [7.020913, 1.236383, 11.214417], [0.723418, 4.246553, 10.207012], [8.598196, 2.239576, 9.205169], [7.022646, 0.259628, 8.229762], [0.723418, 3.234977, 7.227918], [8.596463, 1.262821, 6.220513], [8.690901, 4.250133, 5.302173], [-0.030151, 8.213724, 14.525687], [1.639836, 6.218709, 15.444027], [1.635131, 9.22888, 16.451432], [0.062554, 7.221902, 17.453276], [7.940304, 5.241955, 18.428683], [1.635131, 8.217304, 0.983498], [0.064286, 6.245147, 1.990903], [-0.030151, 9.23246, 2.909244], [1.96705, 7.199264, 4.105708], [0.3915, 5.264593, 13.329222], [0.813151, 8.213724, 12.132758], [8.596463, 6.218709, 11.214417], [2.298968, 9.22888, 10.207012], [0.720446, 7.221902, 9.205169], [8.598196, 5.241955, 8.229762], [2.298968, 8.217304, 7.227918], [0.718713, 6.245147, 6.220513], [0.813151, 9.23246, 5.302173]]}}, {"cell": "Σ5(310) tilt boundary with one In", "site": "in place of one Mo, 0.1 Å from site 1, 14 neighbours at 2.71–3.36 Å and the next at 4.10", "energy_from_the_grain_eV": -0.644, "k_mesh": [4, 3, 2], "energy_eV": -537122.6512250493, "stress_GPa": [[2.7896, -0.0, 0.21], [-0.0, 1.4999, -0.0], [0.21, -0.0, -0.5319]], "total_site_moment_bohr_magnetons": 0.0, "start_made_by": "relaxation in the learned potential PET-OMat", "start_angstrom": {"symbols": ["Mo", "Mo", "Mo", "Mo", "Mo", "Mo", "Mo", "Mo", "Mo", "Mo", "Mo", "Mo", "Mo", "Mo", "Mo", "Mo", "Mo", "Mo", "Mo", "Mo", "Mo", "Mo", "Mo", "Mo", "Mo", "Mo", "Mo", "Mo", "Mo", "Mo", "Mo", "Mo", "Mo", "Mo", "Mo", "Mo", "Mo", "Mo", "Mo", "Mo", "Mo", "Mo", "Mo", "Mo", "In", "Mo", "Mo", "Mo", "Mo", "Mo", "Mo", "Mo", "Mo", "Mo", "Mo", "Mo", "Mo", "Mo", "Mo", "Mo", "Mo", "Mo", "Mo", "Mo", "Mo", "Mo", "Mo", "Mo", "Mo", "Mo", "Mo", "Mo", "Mo", "Mo", "Mo", "Mo", "Mo", "Mo", "Mo", "Mo", "Mo", "Mo", "Mo", "Mo", "Mo", "Mo", "Mo", "Mo", "Mo", "Mo", "Mo", "Mo", "Mo", "Mo", "Mo", "Mo", "Mo", "Mo", "Mo", "Mo", "Mo", "Mo", "Mo", "Mo", "Mo", "Mo", "Mo", "Mo"], "cell": [[9.4533, 0.0, 0.0], [0.0, 9.964653, 0.0], [0.0, 0.0, 18.447028]], "positions": [[1.553371, 3.236264, 14.529598], [3.223147, 1.2391, 15.446404], [3.219992, 4.25257, 16.452112], [1.65141, 2.244085, 17.454009], [0.086596, 0.256805, 18.41261], [3.224134, 3.23994, 0.98085], [1.648073, 1.268687, 1.997225], [1.566508, 4.24894, 2.911393], [3.541626, 2.235563, 4.112631], [1.968191, 0.286208, 13.334998], [2.383013, 3.236264, 12.140397], [0.713236, 1.2391, 11.22359], [3.867308, 4.252845, 10.219662], [2.284973, 2.244085, 9.215986], [0.712602, 0.260119, 8.237567], [3.857224, 3.243737, 7.250663], [2.28831, 1.268687, 6.225741], [2.369876, 4.24894, 5.311574], [3.127971, 8.217346, 14.533467], [4.798167, 6.222664, 15.445226], [4.795281, 9.231264, 16.453786], [3.225085, 7.224, 17.458528], [1.652583, 5.246928, 18.432848], [4.800669, 8.21064, 0.986639], [3.233565, 6.240125, 2.002888], [3.129357, 9.232323, 2.917626], [5.117774, 7.206335, 4.110272], [3.542437, 5.270795, 13.334421], [3.956724, 8.216376, 12.13808], [2.287339, 6.221432, 11.223197], [5.443444, 9.231003, 10.220311], [3.860485, 7.224948, 9.213813], [2.283801, 5.246928, 8.237147], [5.439947, 8.209695, 7.24383], [3.853369, 6.254671, 6.228329], [3.960797, 9.239198, 5.318026], [4.699856, 3.23671, 14.527319], [6.374723, 1.241284, 15.436373], [6.370865, 4.250156, 16.453463], [4.800439, 2.246526, 17.437491], [3.223782, 0.260119, 18.432428], [6.371403, 3.244755, 0.96448], [4.769995, 1.253519, 1.937493], [4.708568, 4.259056, 2.913115], [6.694841, 2.07808, 4.111484], [5.11782, 0.282211, 13.334086], [5.536013, 3.238112, 12.146831], [3.862134, 1.240241, 11.229388], [7.018817, 4.250156, 10.216531], [5.436507, 2.248859, 9.243847], [3.849788, 0.256805, 8.257386], [7.018278, 3.244755, 7.258486], [5.407029, 1.248481, 6.351635], [5.487243, 4.294819, 5.356417], [6.278191, 8.21541, 14.529154], [7.951635, 6.22381, 15.442915], [7.946237, 9.231003, 16.449683], [6.376416, 7.222472, 17.452861], [4.80126, 5.247023, 18.425341], [7.949735, 8.209695, 0.979136], [6.382073, 6.246982, 1.993313], [6.2844, 9.219951, 2.895323], [8.271909, 7.206335, 4.112695], [6.694841, 5.271723, 13.334998], [7.111492, 8.21541, 12.140841], [5.438048, 6.22381, 11.227079], [8.594401, 9.231264, 10.216208], [7.013267, 7.222472, 9.217134], [5.434532, 5.246552, 8.251356], [8.589013, 8.21064, 7.236327], [7.00761, 6.246982, 6.229653], [7.105283, 9.219951, 5.327644], [7.853671, 3.238112, 14.523164], [0.074249, 1.240241, 15.440606], [0.069074, 4.252845, 16.450332], [7.953177, 2.248859, 17.426148], [6.375965, 0.261092, 18.409068], [0.079158, 3.243737, 0.972303], [7.982654, 1.248481, 1.871331], [7.902441, 4.294819, 2.86655], [0.394757, 2.235563, 4.110337], [8.271863, 0.282211, 13.335909], [8.689827, 3.23671, 12.142676], [7.01496, 1.241284, 11.233621], [0.716389, 4.25257, 10.217882], [8.589245, 2.246526, 9.232504], [7.013719, 0.261092, 8.260927], [0.712248, 3.23994, 7.242116], [8.619688, 1.253519, 6.285473], [8.681115, 4.259056, 5.309852], [-0.020341, 8.216376, 14.531915], [1.649043, 6.221432, 15.446797], [1.645941, 9.229242, 16.443003], [0.075898, 7.224948, 17.456182], [7.955151, 5.246552, 18.418639], [1.649618, 8.228843, 0.98419], [0.083014, 6.254671, 1.994637], [-0.024413, 9.239198, 2.904941], [1.968191, 7.203791, 4.111484], [0.393945, 5.270795, 13.335574], [0.808412, 8.217346, 12.136528], [8.591516, 6.222664, 11.224768], [2.290441, 9.229242, 10.226991], [0.711299, 7.224, 9.211467], [8.588424, 5.247023, 8.244654], [2.286764, 8.228843, 7.238776], [0.702818, 6.240125, 6.220078], [0.807027, 9.232323, 5.305341]]}, "relaxed_by_dft_angstrom": {"symbols": ["Mo", "Mo", "Mo", "Mo", "Mo", "Mo", "Mo", "Mo", "Mo", "Mo", "Mo", "Mo", "Mo", "Mo", "Mo", "Mo", "Mo", "Mo", "Mo", "Mo", "Mo", "Mo", "Mo", "Mo", "Mo", "Mo", "Mo", "Mo", "Mo", "Mo", "Mo", "Mo", "Mo", "Mo", "Mo", "Mo", "Mo", "Mo", "Mo", "Mo", "Mo", "Mo", "Mo", "Mo", "In", "Mo", "Mo", "Mo", "Mo", "Mo", "Mo", "Mo", "Mo", "Mo", "Mo", "Mo", "Mo", "Mo", "Mo", "Mo", "Mo", "Mo", "Mo", "Mo", "Mo", "Mo", "Mo", "Mo", "Mo", "Mo", "Mo", "Mo", "Mo", "Mo", "Mo", "Mo", "Mo", "Mo", "Mo", "Mo", "Mo", "Mo", "Mo", "Mo", "Mo", "Mo", "Mo", "Mo", "Mo", "Mo", "Mo", "Mo", "Mo", "Mo", "Mo", "Mo", "Mo", "Mo", "Mo", "Mo", "Mo", "Mo", "Mo", "Mo", "Mo", "Mo", "Mo", "Mo"], "cell": [[9.4533, 0.0, 0.0], [0.0, 9.964653, 0.0], [0.0, 0.0, 18.447028]], "positions": [[1.551535, 3.236016, 14.525828], [3.225977, 1.235441, 15.447669], [3.216866, 4.249918, 16.450651], [1.649071, 2.240759, 17.450259], [0.085219, 0.256408, 18.408584], [3.217848, 3.242084, 0.979028], [1.659474, 1.272355, 2.004379], [1.559523, 4.250964, 2.910056], [3.541269, 2.238786, 4.114292], [1.968191, 0.287822, 13.334997], [2.384848, 3.236016, 12.144166], [0.710406, 1.235441, 11.222326], [3.868605, 4.250079, 10.220681], [2.287312, 2.240759, 9.219735], [0.713578, 0.259098, 8.238885], [3.862823, 3.234284, 7.246955], [2.276909, 1.272355, 6.218588], [2.37686, 4.250964, 5.312911], [3.121608, 8.216132, 14.531199], [4.800316, 6.2199, 15.446674], [4.792558, 9.228718, 16.452489], [3.222449, 7.223567, 17.45819], [1.648003, 5.243472, 18.432137], [4.798478, 8.211577, 0.989216], [3.236278, 6.239121, 1.998373], [3.13691, 9.233, 2.919919], [5.107194, 7.211524, 4.102926], [3.544372, 5.271802, 13.335407], [3.963844, 8.217509, 12.142979], [2.287257, 6.218521, 11.224465], [5.447468, 9.230066, 10.223543], [3.865018, 7.222157, 9.217336], [2.28838, 5.243472, 8.237857], [5.442623, 8.212398, 7.241352], [3.855175, 6.252753, 6.237656], [3.952141, 9.24392, 5.322459], [4.69895, 3.238648, 14.525006], [6.376383, 1.240687, 15.436236], [6.369283, 4.248771, 16.455035], [4.79958, 2.244633, 17.43867], [3.222805, 0.259098, 18.431109], [6.367188, 3.242338, 0.977941], [4.783996, 1.265443, 1.940177], [4.707305, 4.257739, 2.912611], [6.694841, 2.082433, 4.111483], [5.11761, 0.286903, 13.334244], [5.537782, 3.240724, 12.148502], [3.859019, 1.239601, 11.228206], [7.0204, 4.248771, 10.21496], [5.439222, 2.24691, 9.242477], [3.851164, 0.256408, 8.261411], [7.022495, 3.242338, 7.245025], [5.402332, 1.242314, 6.344126], [5.483762, 4.296774, 5.353615], [6.272642, 8.216328, 14.5267], [7.952836, 6.223528, 15.444057], [7.942215, 9.230066, 16.446452], [6.372776, 7.221467, 17.4533], [4.797355, 5.24739, 18.42546], [7.94706, 8.212398, 0.981614], [6.384187, 6.249858, 1.999735], [6.282562, 9.226252, 2.902179], [8.282489, 7.211524, 4.12004], [6.694841, 5.272144, 13.334997], [7.117041, 8.216328, 12.143295], [5.436847, 6.223528, 11.225938], [8.597125, 9.228718, 10.217505], [7.016907, 7.221467, 9.216694], [5.437724, 5.246888, 8.250756], [8.591205, 8.211577, 7.233751], [7.005496, 6.249858, 6.223231], [7.10712, 9.226252, 5.320787], [7.851901, 3.240724, 14.521493], [0.077364, 1.239601, 15.441789], [0.067778, 4.250079, 16.449314], [7.950461, 2.24691, 17.427518], [6.378205, 0.257542, 18.406075], [0.07356, 3.234284, 0.976011], [7.987351, 1.242314, 1.878841], [7.90592, 4.296774, 2.869351], [0.395114, 2.238786, 4.108675], [8.272073, 0.286903, 13.335751], [8.690733, 3.238648, 12.144989], [7.0133, 1.240687, 11.233758], [0.719517, 4.249918, 10.219344], [8.590103, 2.244633, 9.231325], [7.011478, 0.257542, 8.263919], [0.718535, 3.242084, 7.243938], [8.605687, 1.265443, 6.28279], [8.682378, 4.257739, 5.310356], [-0.027461, 8.217509, 14.527016], [1.649126, 6.218521, 15.44553], [1.641641, 9.228791, 16.443626], [0.071365, 7.222157, 17.452658], [7.951959, 5.246888, 18.419239], [1.644934, 8.228233, 0.986557], [0.081208, 6.252753, 1.98531], [-0.015758, 9.24392, 2.900508], [1.968191, 7.206228, 4.111483], [0.392011, 5.271802, 13.334588], [0.814775, 8.216132, 12.138796], [8.589367, 6.2199, 11.223321], [2.294742, 9.228791, 10.226369], [0.713934, 7.223567, 9.211804], [8.592328, 5.24739, 8.244534], [2.291449, 8.228233, 7.23641], [0.700104, 6.239121, 6.224593], [0.799473, 9.233, 5.303048]]}}, {"cell": "Σ5(310) tilt boundary with one In", "site": "in place of one Mo, 0.0 Å from site 2, with like sites only 2.54 Å apart, 13 neighbours at 2.64–3.32 Å and the next at 3.92", "energy_from_the_grain_eV": -0.436, "k_mesh": [4, 3, 2], "energy_eV": -537122.4421708359, "stress_GPa": [[2.9468, -0.0512, -0.0242], [-0.0512, 1.4999, 0.1209], [-0.0242, 0.1209, -0.5861]], "total_site_moment_bohr_magnetons": 0.0, "start_made_by": "relaxation in the learned potential PET-OMat", "start_angstrom": {"symbols": ["Mo", "Mo", "Mo", "Mo", "Mo", "Mo", "Mo", "Mo", "Mo", "Mo", "Mo", "Mo", "Mo", "Mo", "Mo", "Mo", "Mo", "Mo", "Mo", "Mo", "Mo", "Mo", "Mo", "Mo", "Mo", "Mo", "Mo", "Mo", "Mo", "Mo", "Mo", "Mo", "Mo", "Mo", "Mo", "Mo", "Mo", "Mo", "Mo", "Mo", "Mo", "Mo", "Mo", "Mo", "Mo", "Mo", "Mo", "Mo", "Mo", "Mo", "Mo", "Mo", "Mo", "Mo", "Mo", "Mo", "Mo", "Mo", "Mo", "Mo", "Mo", "In", "Mo", "Mo", "Mo", "Mo", "Mo", "Mo", "Mo", "Mo", "Mo", "Mo", "Mo", "Mo", "Mo", "Mo", "Mo", "Mo", "Mo", "Mo", "Mo", "Mo", "Mo", "Mo", "Mo", "Mo", "Mo", "Mo", "Mo", "Mo", "Mo", "Mo", "Mo", "Mo", "Mo", "Mo", "Mo", "Mo", "Mo", "Mo", "Mo", "Mo", "Mo", "Mo", "Mo", "Mo", "Mo", "Mo"], "cell": [[9.4533, 0.0, 0.0], [0.0, 9.964653, 0.0], [0.0, 0.0, 18.447028]], "positions": [[1.546883, 3.233826, 14.52625], [3.218648, 1.246512, 15.440589], [3.212776, 4.256533, 16.451137], [1.640801, 2.251832, 17.451398], [0.070517, 0.276722, 18.418679], [3.205236, 3.252258, 0.977503], [1.640384, 1.274013, 1.991493], [1.545709, 4.262058, 2.913003], [3.550319, 2.215618, 4.106902], [1.968634, 0.287632, 13.333568], [2.388593, 3.233616, 12.138212], [0.718989, 1.236611, 11.222908], [3.873781, 4.245288, 10.216443], [2.295875, 2.236169, 9.213271], [0.723303, 0.257648, 8.241355], [3.870781, 3.227345, 7.239605], [2.292813, 1.255213, 6.222445], [2.38827, 4.242977, 5.309149], [3.126463, 8.223524, 14.531531], [4.794918, 6.225807, 15.44303], [4.787826, 9.242303, 16.441337], [3.205354, 7.225625, 17.441727], [1.636985, 5.264917, 18.422957], [4.758459, 8.206136, 0.921261], [3.21765, 6.25083, 1.989096], [3.11982, 9.240718, 2.907758], [5.07883, 7.047443, 4.173967], [3.541992, 5.270448, 13.336862], [3.966909, 8.215881, 12.144892], [2.292966, 6.219713, 11.218871], [5.451134, 9.229421, 10.223746], [3.870605, 7.219937, 9.223936], [2.294162, 5.235624, 8.242353], [5.447228, 8.21258, 7.257758], [3.86244, 6.233537, 6.252639], [3.951411, 9.206934, 5.32022], [4.697581, 3.23924, 14.523004], [6.368048, 1.240187, 15.461467], [6.363714, 4.25433, 16.448689], [4.791043, 2.253644, 17.4384], [3.214214, 0.27418, 18.419222], [6.364045, 3.262122, 0.976915], [4.756701, 1.334353, 1.93954], [4.697795, 4.268339, 2.912054], [6.700044, 2.238269, 4.10383], [5.120797, 0.291525, 13.332514], [5.538266, 3.235572, 12.137089], [3.867712, 1.238079, 11.223688], [7.027658, 4.244742, 10.216977], [5.446904, 2.236779, 9.217874], [3.87271, 0.256865, 8.244396], [7.026609, 3.222858, 7.244947], [5.439448, 1.259885, 6.240072], [5.533523, 4.230666, 5.312769], [6.274661, 8.223655, 14.526654], [7.943435, 6.225519, 15.443462], [7.939469, 9.244622, 16.438051], [6.366614, 7.229622, 17.439666], [4.79123, 5.244555, 18.425271], [7.986006, 8.207225, 0.913913], [6.373061, 6.272562, 1.987209], [6.283412, 9.249413, 2.950795], [8.280452, 7.185726, 4.130937], [6.695805, 5.267772, 13.332159], [7.118972, 8.212695, 12.141785], [5.443271, 6.219597, 11.225284], [8.60512, 9.226919, 10.22109], [7.023191, 7.216641, 9.223818], [5.449588, 5.234872, 8.243588], [8.60449, 8.21034, 7.255933], [7.016176, 6.221396, 6.236433], [7.121201, 9.223488, 5.462114], [7.847354, 3.236531, 14.523043], [0.065072, 1.245889, 15.440199], [0.061026, 4.257285, 16.450966], [7.944886, 2.253586, 17.443037], [6.37012, 0.25967, 18.449867], [0.070026, 3.256378, 0.980472], [7.980779, 1.325915, 1.957573], [7.843729, 4.265381, 2.914882], [0.400818, 2.214403, 4.114789], [8.273015, 0.283811, 13.332606], [8.691559, 3.23044, 12.137737], [7.01984, 1.240619, 11.235322], [0.72444, 4.243299, 10.213411], [8.599317, 2.237145, 9.216925], [7.024603, 0.262801, 8.27469], [0.724397, 3.230306, 7.233386], [8.595288, 1.255728, 6.238875], [8.683725, 4.24357, 5.310373], [-0.025865, 8.21996, 14.53317], [1.644081, 6.223405, 15.424175], [1.637928, 9.239583, 16.453968], [0.070284, 7.22987, 17.449494], [7.93812, 5.243657, 18.426394], [1.645931, 8.232687, 0.989753], [0.068808, 6.255334, 1.990486], [-0.011747, 9.245292, 2.891639], [1.963014, 7.195861, 4.112946], [0.393491, 5.26618, 13.334564], [0.817923, 8.213135, 12.143773], [8.596871, 6.21797, 11.223545], [2.300061, 9.227206, 10.218667], [0.723698, 7.21507, 9.223136], [8.599253, 5.237905, 8.239692], [2.295016, 8.217605, 7.236047], [0.717244, 6.238126, 6.226925], [0.809243, 9.225717, 5.306132]]}, "relaxed_by_dft_angstrom": {"symbols": ["Mo", "Mo", "Mo", "Mo", "Mo", "Mo", "Mo", "Mo", "Mo", "Mo", "Mo", "Mo", "Mo", "Mo", "Mo", "Mo", "Mo", "Mo", "Mo", "Mo", "Mo", "Mo", "Mo", "Mo", "Mo", "Mo", "Mo", "Mo", "Mo", "Mo", "Mo", "Mo", "Mo", "Mo", "Mo", "Mo", "Mo", "Mo", "Mo", "Mo", "Mo", "Mo", "Mo", "Mo", "Mo", "Mo", "Mo", "Mo", "Mo", "Mo", "Mo", "Mo", "Mo", "Mo", "Mo", "Mo", "Mo", "Mo", "Mo", "Mo", "Mo", "In", "Mo", "Mo", "Mo", "Mo", "Mo", "Mo", "Mo", "Mo", "Mo", "Mo", "Mo", "Mo", "Mo", "Mo", "Mo", "Mo", "Mo", "Mo", "Mo", "Mo", "Mo", "Mo", "Mo", "Mo", "Mo", "Mo", "Mo", "Mo", "Mo", "Mo", "Mo", "Mo", "Mo", "Mo", "Mo", "Mo", "Mo", "Mo", "Mo", "Mo", "Mo", "Mo", "Mo", "Mo", "Mo", "Mo"], "cell": [[9.4533, 0.0, 0.0], [0.0, 9.964653, 0.0], [0.0, 0.0, 18.447028]], "positions": [[1.543172, 3.234934, 14.52589], [3.215854, 1.248339, 15.443489], [3.206086, 4.257221, 16.448018], [1.632778, 2.251676, 17.45325], [0.067, 0.275596, 18.416482], [3.198727, 3.254105, 0.974415], [1.638098, 1.267402, 1.99512], [1.545083, 4.260743, 2.909923], [3.55616, 2.216958, 4.108721], [1.967915, 0.292477, 13.330852], [2.388978, 3.237457, 12.139782], [0.717276, 1.236418, 11.222678], [3.877762, 4.243172, 10.21717], [2.301546, 2.234748, 9.213489], [0.731045, 0.257791, 8.242725], [3.880427, 3.223292, 7.235124], [2.296711, 1.259042, 6.222338], [2.397448, 4.249059, 5.301814], [3.1256, 8.228197, 14.533243], [4.793606, 6.226944, 15.443645], [4.779204, 9.246209, 16.434276], [3.199975, 7.229188, 17.44074], [1.630002, 5.265994, 18.423253], [4.747734, 8.21025, 0.925598], [3.213857, 6.25218, 1.981915], [3.123687, 9.240595, 2.911155], [5.09023, 7.04813, 4.18809], [3.537829, 5.274854, 13.33823], [3.978506, 8.21265, 12.150755], [2.294163, 6.215882, 11.215771], [5.456552, 9.228867, 10.226172], [3.878628, 7.221199, 9.223865], [2.297455, 5.235315, 8.246253], [5.459812, 8.21338, 7.251781], [3.86454, 6.227852, 6.259729], [3.953979, 9.199204, 5.318745], [4.691852, 3.242377, 14.517224], [6.366568, 1.243169, 15.458666], [6.357039, 4.25393, 16.443845], [4.782905, 2.254952, 17.43453], [3.200292, 0.274535, 18.417958], [6.354101, 3.264857, 0.977401], [4.752821, 1.333503, 1.942197], [4.701995, 4.273745, 2.911142], [6.706364, 2.217414, 4.106181], [5.118592, 0.296714, 13.331484], [5.539019, 3.237927, 12.135952], [3.867513, 1.235359, 11.223805], [7.031886, 4.24228, 10.215813], [5.453914, 2.234653, 9.216758], [3.877375, 0.256634, 8.244311], [7.035189, 3.22589, 7.241305], [5.438521, 1.259268, 6.241649], [5.541773, 4.225093, 5.30848], [6.270846, 8.225027, 14.522842], [7.941706, 6.226781, 15.444671], [7.929845, 9.245769, 16.436215], [6.358909, 7.225864, 17.436084], [4.785224, 5.244794, 18.422816], [7.969901, 8.208818, 0.922004], [6.373517, 6.279206, 1.981886], [6.29124, 9.253507, 2.955934], [8.27788, 7.185714, 4.141068], [6.69311, 5.266751, 13.333106], [7.127339, 8.213535, 12.147437], [5.44515, 6.217909, 11.223172], [8.610562, 9.224069, 10.225471], [7.0287, 7.216427, 9.224875], [5.451791, 5.234721, 8.245249], [8.611623, 8.215306, 7.254641], [7.015059, 6.221745, 6.245807], [7.135571, 9.230586, 5.45523], [7.841294, 3.237109, 14.518051], [0.06613, 1.247328, 15.442242], [0.053898, 4.255099, 16.451846], [7.937704, 2.255322, 17.440662], [6.358015, 0.260046, 18.447264], [0.06107, 3.250963, 0.983662], [7.976119, 1.30873, 1.94806], [7.832267, 4.257466, 2.916131], [0.39779, 2.228512, 4.118095], [8.272709, 0.290686, 13.332433], [8.69299, 3.228918, 12.136463], [7.019966, 1.238301, 11.234282], [0.728375, 4.242848, 10.213613], [8.603765, 2.234611, 9.216501], [7.032872, 0.262041, 8.273849], [0.729923, 3.230707, 7.229063], [8.598503, 1.257209, 6.230292], [8.68742, 4.251544, 5.304356], [-0.032719, 8.222788, 14.533293], [1.643059, 6.228292, 15.423042], [1.629814, 9.238769, 16.451864], [0.06244, 7.229713, 17.447422], [7.932529, 5.246162, 18.428483], [1.636165, 8.233645, 0.990287], [0.066616, 6.249887, 1.994607], [-0.028153, 9.234926, 2.902271], [1.978091, 7.190361, 4.113473], [0.388332, 5.260848, 13.333658], [0.827072, 8.211254, 12.150542], [8.598488, 6.214359, 11.223474], [2.306753, 9.224161, 10.224745], [0.729524, 7.215157, 9.22528], [8.602001, 5.237405, 8.240101], [2.300071, 8.217229, 7.237051], [0.72056, 6.242139, 6.231082], [0.829207, 9.228137, 5.302875]]}}, {"cell": "Σ5(310) tilt boundary with one In", "site": "in place of one Mo, 0.1 Å from site 3, 13 neighbours at 2.75–3.19 Å and the next at 3.96", "energy_from_the_grain_eV": -0.249, "k_mesh": [4, 3, 2], "energy_eV": -537122.2601850599, "stress_GPa": [[2.8095, 0.0098, 0.074], [0.0098, 1.3629, -0.0012], [0.074, -0.0012, -0.406]], "total_site_moment_bohr_magnetons": 0.0, "start_made_by": "relaxation in the learned potential PET-OMat", "start_angstrom": {"symbols": ["Mo", "Mo", "Mo", "Mo", "Mo", "Mo", "Mo", "Mo", "Mo", "Mo", "Mo", "Mo", "Mo", "Mo", "Mo", "Mo", "Mo", "Mo", "Mo", "Mo", "Mo", "Mo", "Mo", "Mo", "Mo", "Mo", "Mo", "Mo", "Mo", "Mo", "Mo", "Mo", "Mo", "Mo", "Mo", "Mo", "Mo", "Mo", "Mo", "Mo", "Mo", "Mo", "In", "Mo", "Mo", "Mo", "Mo", "Mo", "Mo", "Mo", "Mo", "Mo", "Mo", "Mo", "Mo", "Mo", "Mo", "Mo", "Mo", "Mo", "Mo", "Mo", "Mo", "Mo", "Mo", "Mo", "Mo", "Mo", "Mo", "Mo", "Mo", "Mo", "Mo", "Mo", "Mo", "Mo", "Mo", "Mo", "Mo", "Mo", "Mo", "Mo", "Mo", "Mo", "Mo", "Mo", "Mo", "Mo", "Mo", "Mo", "Mo", "Mo", "Mo", "Mo", "Mo", "Mo", "Mo", "Mo", "Mo", "Mo", "Mo", "Mo", "Mo", "Mo", "Mo", "Mo", "Mo", "Mo"], "cell": [[9.4533, 0.0, 0.0], [0.0, 9.964653, 0.0], [0.0, 0.0, 18.447028]], "positions": [[1.550276, 3.236463, 14.526816], [3.220751, 1.24352, 15.435745], [3.214885, 4.255132, 16.440044], [1.641729, 2.245041, 17.448442], [0.066814, 0.266515, 18.433101], [3.186205, 3.284806, 0.946508], [1.651578, 1.261789, 1.990442], [1.547189, 4.250625, 2.913179], [3.498973, 2.259421, 4.241056], [1.968068, 0.284175, 13.336664], [2.38765, 3.233445, 12.13903], [0.715206, 1.240663, 11.223337], [3.872516, 4.251225, 10.219591], [2.292019, 2.242427, 9.21782], [0.713235, 0.259213, 8.243119], [3.86938, 3.241212, 7.250971], [2.283958, 1.267783, 6.243765], [2.370183, 4.254974, 5.322366], [3.125558, 8.217282, 14.527586], [4.793893, 6.223103, 15.440833], [4.790223, 9.233233, 16.44601], [3.221778, 7.219867, 17.452092], [1.63836, 5.250635, 18.42559], [4.788715, 8.23295, 0.990684], [3.226288, 6.240347, 1.996568], [3.059433, 9.173167, 2.942457], [5.117767, 7.1742, 4.109047], [3.544974, 5.267698, 13.330861], [3.961474, 8.217826, 12.136213], [2.291703, 6.222515, 11.223395], [5.447759, 9.233241, 10.213392], [3.868256, 7.225593, 9.215578], [2.293239, 5.245875, 8.244643], [5.448369, 8.220068, 7.236261], [3.865273, 6.245354, 6.239421], [3.956931, 9.22173, 5.316348], [4.704134, 3.231321, 14.538755], [6.371475, 1.243133, 15.434179], [6.366797, 4.256233, 16.433921], [4.796209, 2.237858, 17.470652], [3.190697, 0.242231, 18.393497], [6.414364, 3.301162, 0.931176], [4.821693, 1.287874, 2.053587], [4.705896, 4.247717, 2.89401], [6.752926, 2.257403, 4.171496], [5.118741, 0.285749, 13.331964], [5.538606, 3.235013, 12.137787], [3.866907, 1.240824, 11.221775], [7.021732, 4.250762, 10.216068], [5.443806, 2.242914, 9.211892], [3.867893, 0.261532, 8.240977], [7.017992, 3.242398, 7.238637], [5.439452, 1.266418, 6.230568], [5.533791, 4.259371, 5.30885], [6.275081, 8.21707, 14.525981], [7.944841, 6.223273, 15.44541], [7.949261, 9.229087, 16.446296], [6.368931, 7.220833, 17.449854], [4.792772, 5.263314, 18.421482], [7.947422, 8.20868, 0.979803], [6.372065, 6.242673, 1.989001], [6.325904, 9.138226, 2.943489], [8.280816, 7.185693, 4.113411], [6.695039, 5.268919, 13.329852], [7.112339, 8.218571, 12.135387], [5.441949, 6.224648, 11.221455], [8.597575, 9.233687, 10.211575], [7.018571, 7.225882, 9.212737], [5.443951, 5.243823, 8.240587], [8.599258, 8.219, 7.236192], [7.016651, 6.24672, 6.230108], [7.116066, 9.23148, 5.307595], [7.852462, 3.237001, 14.525], [0.06947, 1.238884, 15.445923], [0.065663, 4.250262, 16.451981], [7.952453, 2.243137, 17.445233], [6.403611, 0.239436, 18.38331], [0.070731, 3.236349, 0.986504], [7.936407, 1.259836, 1.99612], [7.856658, 4.251555, 2.908685], [0.400202, 2.210778, 4.108568], [8.269066, 0.286431, 13.33459], [8.689138, 3.234955, 12.135717], [7.017178, 1.241387, 11.22107], [0.720042, 4.250487, 10.217334], [8.592175, 2.242781, 9.215422], [7.017445, 0.264783, 8.236606], [0.712391, 3.238133, 7.247255], [8.595352, 1.265448, 6.232692], [8.69437, 4.253023, 5.308687], [-0.030264, 8.212475, 14.511307], [1.643143, 6.224854, 15.4453], [1.637179, 9.231586, 16.452213], [0.069969, 7.237426, 17.446547], [7.949554, 5.246422, 18.422324], [1.639001, 8.215493, 0.986163], [0.070942, 6.244762, 1.992471], [-0.024793, 9.236045, 2.907887], [1.958732, 7.167827, 4.122137], [0.393038, 5.267713, 13.331899], [0.810675, 8.216932, 12.135027], [8.592796, 6.224176, 11.22187], [2.297084, 9.2327, 10.21299], [0.716246, 7.225837, 9.217408], [8.593446, 5.245449, 8.239419], [2.294351, 8.220116, 7.235982], [0.707939, 6.250794, 6.246943], [0.807702, 9.228943, 5.304558]]}, "relaxed_by_dft_angstrom": {"symbols": ["Mo", "Mo", "Mo", "Mo", "Mo", "Mo", "Mo", "Mo", "Mo", "Mo", "Mo", "Mo", "Mo", "Mo", "Mo", "Mo", "Mo", "Mo", "Mo", "Mo", "Mo", "Mo", "Mo", "Mo", "Mo", "Mo", "Mo", "Mo", "Mo", "Mo", "Mo", "Mo", "Mo", "Mo", "Mo", "Mo", "Mo", "Mo", "Mo", "Mo", "Mo", "Mo", "In", "Mo", "Mo", "Mo", "Mo", "Mo", "Mo", "Mo", "Mo", "Mo", "Mo", "Mo", "Mo", "Mo", "Mo", "Mo", "Mo", "Mo", "Mo", "Mo", "Mo", "Mo", "Mo", "Mo", "Mo", "Mo", "Mo", "Mo", "Mo", "Mo", "Mo", "Mo", "Mo", "Mo", "Mo", "Mo", "Mo", "Mo", "Mo", "Mo", "Mo", "Mo", "Mo", "Mo", "Mo", "Mo", "Mo", "Mo", "Mo", "Mo", "Mo", "Mo", "Mo", "Mo", "Mo", "Mo", "Mo", "Mo", "Mo", "Mo", "Mo", "Mo", "Mo", "Mo", "Mo", "Mo"], "cell": [[9.4533, 0.0, 0.0], [0.0, 9.964653, 0.0], [0.0, 0.0, 18.447028]], "positions": [[1.549639, 3.239631, 14.526422], [3.221882, 1.242799, 15.431108], [3.215342, 4.252899, 16.43595], [1.636175, 2.246202, 17.441202], [0.069004, 0.272799, 18.436644], [3.175855, 3.290498, 0.942974], [1.674143, 1.268958, 1.991248], [1.543937, 4.250373, 2.916979], [3.501962, 2.24438, 4.248783], [1.964536, 0.280181, 13.336752], [2.387228, 3.2328, 12.140976], [0.711847, 1.239816, 11.225438], [3.871973, 4.249031, 10.221594], [2.29315, 2.241794, 9.216814], [0.713624, 0.260702, 8.245473], [3.8714, 3.239307, 7.249179], [2.272973, 1.266075, 6.242706], [2.375294, 4.25263, 5.320347], [3.125522, 8.212071, 14.526701], [4.794974, 6.221069, 15.442782], [4.788785, 9.228919, 16.440332], [3.225529, 7.221454, 17.4539], [1.636066, 5.251518, 18.422433], [4.785888, 8.243295, 0.994887], [3.231564, 6.237801, 2.001454], [3.080917, 9.183624, 2.947671], [5.125006, 7.163877, 4.11683], [3.544289, 5.267076, 13.327805], [3.959588, 8.220175, 12.138727], [2.288296, 6.221688, 11.223361], [5.447646, 9.23218, 10.213593], [3.867236, 7.224269, 9.215905], [2.291845, 5.243627, 8.24333], [5.449997, 8.219125, 7.239536], [3.863758, 6.249461, 6.243176], [3.952111, 9.211331, 5.318715], [4.70055, 3.23061, 14.536252], [6.372507, 1.245364, 15.428325], [6.364858, 4.256472, 16.429281], [4.79933, 2.236626, 17.468485], [3.182507, 0.243398, 18.386254], [6.409137, 3.305698, 0.931006], [4.831735, 1.289273, 2.036886], [4.72377, 4.229283, 2.891062], [6.747551, 2.251182, 4.174206], [5.115867, 0.282038, 13.331312], [5.539321, 3.234131, 12.137891], [3.864193, 1.238329, 11.222465], [7.021284, 4.249839, 10.218612], [5.443889, 2.243023, 9.210159], [3.868461, 0.263373, 8.239838], [7.019915, 3.244675, 7.239726], [5.429607, 1.263805, 6.222414], [5.526815, 4.268107, 5.310909], [6.271524, 8.216073, 14.525315], [7.944109, 6.222729, 15.447677], [7.94747, 9.22772, 16.444148], [6.371573, 7.218114, 17.450494], [4.794251, 5.267914, 18.423632], [7.95117, 8.205263, 0.983335], [6.374062, 6.246621, 1.986844], [6.33402, 9.139329, 2.94998], [8.274484, 7.191931, 4.112629], [6.693665, 5.269671, 13.3282], [7.113221, 8.223087, 12.140354], [5.438968, 6.225114, 11.223493], [8.595774, 9.233934, 10.213965], [7.018676, 7.226584, 9.215233], [5.44508, 5.245363, 8.242864], [8.599153, 8.217118, 7.239851], [7.015205, 6.2481, 6.233441], [7.117283, 9.240638, 5.310537], [7.849294, 3.239514, 14.525179], [0.072427, 1.23827, 15.447879], [0.062703, 4.252031, 16.449426], [7.955317, 2.2423, 17.438965], [6.413938, 0.238882, 18.377854], [0.068451, 3.236435, 0.985182], [7.933687, 1.259448, 1.99917], [7.857312, 4.254263, 2.913673], [0.395049, 2.205909, 4.109023], [8.26389, 0.292019, 13.338041], [8.689195, 3.235987, 12.137611], [7.013824, 1.240405, 11.219825], [0.718868, 4.250848, 10.220282], [8.592861, 2.243816, 9.217659], [7.016495, 0.266248, 8.236184], [0.714163, 3.242041, 7.247832], [8.589243, 1.270022, 6.238921], [8.70118, 4.249235, 5.305349], [-0.030665, 8.208595, 14.506259], [1.644279, 6.222852, 15.44718], [1.632655, 9.231901, 16.444835], [0.074126, 7.240332, 17.446951], [7.949391, 5.244592, 18.418887], [1.641518, 8.213223, 0.990828], [0.074125, 6.243992, 1.988026], [-0.014334, 9.234297, 2.908291], [1.957993, 7.174794, 4.117155], [0.392673, 5.270767, 13.3285], [0.808541, 8.216998, 12.137816], [8.588774, 6.224002, 11.221703], [2.296225, 9.232562, 10.212014], [0.713366, 7.225202, 9.218456], [8.592717, 5.245861, 8.239909], [2.292705, 8.22023, 7.237837], [0.709322, 6.249371, 6.243685], [0.802489, 9.227612, 5.306935]]}}, {"cell": "clean Σ5(210) tilt boundary", "k_mesh": [4, 5, 2], "energy_eV": -417259.3642981963, "stress_GPa": [[2.1112, -0.0, -0.0], [-0.0, 2.8849, 0.6803], [-0.0, 0.6803, 0.0646]], "total_site_moment_bohr_magnetons": 0.0, "start_made_by": "relaxation in the learned potential PET-OMat", "start_angstrom": {"symbols": ["Mo", "Mo", "Mo", "Mo", "Mo", "Mo", "Mo", "Mo", "Mo", "Mo", "Mo", "Mo", "Mo", "Mo", "Mo", "Mo", "Mo", "Mo", "Mo", "Mo", "Mo", "Mo", "Mo", "Mo", "Mo", "Mo", "Mo", "Mo", "Mo", "Mo", "Mo", "Mo", "Mo", "Mo", "Mo", "Mo", "Mo", "Mo", "Mo", "Mo", "Mo", "Mo", "Mo", "Mo", "Mo", "Mo", "Mo", "Mo", "Mo", "Mo", "Mo", "Mo", "Mo", "Mo", "Mo", "Mo", "Mo", "Mo", "Mo", "Mo", "Mo", "Mo", "Mo", "Mo", "Mo", "Mo", "Mo", "Mo", "Mo", "Mo", "Mo", "Mo", "Mo", "Mo", "Mo", "Mo", "Mo", "Mo", "Mo", "Mo", "Mo", "Mo", "Mo", "Mo"], "cell": [[9.4533, 0.0, 0.0], [0.0, 7.046074, -0.0], [0.0, -3.053299, 20.233088]], "positions": [[2.997783, 3.640136, 15.778866], [1.420515, 1.489416, 16.31053], [2.972782, -0.55738, 17.06934], [1.408091, 4.330616, 17.81642], [2.986838, 2.212335, 18.487894], [1.411616, 0.116367, 19.184777], [2.984653, -1.9943, 19.892651], [1.409103, 5.977842, 0.371061], [2.987166, 3.867176, 1.078935], [1.411288, 1.771207, 1.775817], [2.983641, -0.347074, 2.447291], [1.397232, 4.540922, 3.194372], [2.996065, 2.494126, 3.953182], [1.422233, 0.343406, 4.484846], [1.345103, -1.209489, 15.034734], [1.476311, 3.193314, 13.77445], [9.368434, 0.974636, 13.608447], [1.586668, -1.137845, 12.573951], [9.403434, 3.758377, 11.776877], [1.529087, 1.619054, 11.233586], [9.423526, -0.430827, 10.546249], [1.545776, 4.414369, 9.717463], [9.406837, 2.364488, 9.030125], [1.525684, 0.225165, 8.486834], [0.011118, 5.121387, 7.689761], [1.490684, 3.008906, 6.655264], [9.354061, 0.790228, 6.489261], [2.920653, 5.193031, 5.228978], [6.148883, 3.640136, 15.778866], [4.571615, 1.489416, 16.31053], [6.123882, -0.55738, 17.06934], [4.559191, 4.330616, 17.81642], [6.137938, 2.212335, 18.487894], [4.562716, 0.116367, 19.184777], [6.135753, -1.9943, 19.892651], [4.560203, 5.977842, 0.371061], [6.138266, 3.867176, 1.078935], [4.562388, 1.771207, 1.775817], [6.134741, -0.347074, 2.447291], [4.548332, 4.540922, 3.194372], [6.147165, 2.494126, 3.953182], [4.573333, 0.343406, 4.484846], [4.496203, -1.209489, 15.034734], [4.627411, 3.193314, 13.77445], [3.066234, 0.974636, 13.608447], [4.737768, -1.137845, 12.573951], [3.101234, 3.758377, 11.776877], [4.680187, 1.619054, 11.233586], [3.121326, -0.430827, 10.546249], [4.696876, 4.414369, 9.717463], [3.104637, 2.364488, 9.030125], [4.676784, 0.225165, 8.486834], [3.162218, 5.121387, 7.689761], [4.641784, 3.008906, 6.655264], [3.051861, 0.790228, 6.489261], [6.071753, 5.193031, 5.228978], [9.299983, 3.640136, 15.778866], [7.722715, 1.489416, 16.31053], [9.274982, -0.55738, 17.06934], [7.710291, 4.330616, 17.81642], [9.289038, 2.212335, 18.487894], [7.713816, 0.116367, 19.184777], [9.286853, -1.9943, 19.892651], [7.711303, 5.977842, 0.371061], [9.289366, 3.867176, 1.078935], [7.713488, 1.771207, 1.775817], [9.285841, -0.347074, 2.447291], [7.699432, 4.540922, 3.194372], [9.298265, 2.494126, 3.953182], [7.724433, 0.343406, 4.484846], [7.647303, -1.209489, 15.034734], [7.778511, 3.193314, 13.77445], [6.217334, 0.974636, 13.608447], [7.888868, -1.137845, 12.573951], [6.252334, 3.758377, 11.776877], [7.831287, 1.619054, 11.233586], [6.272426, -0.430827, 10.546249], [7.847976, 4.414369, 9.717463], [6.255737, 2.364488, 9.030125], [7.827884, 0.225165, 8.486834], [6.313318, 5.121387, 7.689761], [7.792884, 3.008906, 6.655264], [6.202961, 0.790228, 6.489261], [9.222853, 5.193031, 5.228978]]}, "relaxed_by_dft_angstrom": {"symbols": ["Mo", "Mo", "Mo", "Mo", "Mo", "Mo", "Mo", "Mo", "Mo", "Mo", "Mo", "Mo", "Mo", "Mo", "Mo", "Mo", "Mo", "Mo", "Mo", "Mo", "Mo", "Mo", "Mo", "Mo", "Mo", "Mo", "Mo", "Mo", "Mo", "Mo", "Mo", "Mo", "Mo", "Mo", "Mo", "Mo", "Mo", "Mo", "Mo", "Mo", "Mo", "Mo", "Mo", "Mo", "Mo", "Mo", "Mo", "Mo", "Mo", "Mo", "Mo", "Mo", "Mo", "Mo", "Mo", "Mo", "Mo", "Mo", "Mo", "Mo", "Mo", "Mo", "Mo", "Mo", "Mo", "Mo", "Mo", "Mo", "Mo", "Mo", "Mo", "Mo", "Mo", "Mo", "Mo", "Mo", "Mo", "Mo", "Mo", "Mo", "Mo", "Mo", "Mo", "Mo"], "cell": [[9.4533, 0.0, 0.0], [0.0, 7.046074, 0.0], [0.0, -3.053299, 20.233088]], "positions": [[2.954539, 3.603822, 15.80185], [1.395892, 1.450351, 16.31299], [2.915157, -0.58458, 17.067866], [1.364966, 4.325785, 17.814678], [2.950247, 2.198098, 18.488725], [1.375812, 0.106427, 19.184645], [2.944017, -1.994581, 19.902513], [1.368467, 5.978123, 0.361198], [2.951362, 3.877115, 1.079066], [1.374697, 1.785444, 1.774987], [2.940516, -0.342243, 2.449033], [1.339607, 4.568123, 3.195846], [2.971442, 2.533191, 3.950722], [1.378989, 0.37972, 4.461862], [1.226199, -1.214053, 15.004457], [1.498674, 3.257589, 13.785637], [9.393061, 1.011698, 13.588055], [1.709827, -1.13447, 12.574357], [9.481789, 3.753177, 11.771745], [1.596245, 1.622353, 11.228971], [9.508416, -0.436899, 10.548384], [1.630666, 4.420441, 9.715327], [9.473995, 2.361189, 9.034741], [1.604039, 0.230365, 8.491966], [0.134277, 5.118012, 7.689355], [1.515311, 2.971844, 6.675657], [9.376424, 0.725953, 6.478075], [2.801749, 5.197595, 5.259254], [6.105639, 3.603822, 15.80185], [4.546992, 1.450351, 16.31299], [6.066257, -0.58458, 17.067866], [4.516066, 4.325785, 17.814678], [6.101347, 2.198098, 18.488725], [4.526912, 0.106427, 19.184645], [6.095117, -1.994581, 19.902513], [4.519567, 5.978123, 0.361198], [6.102462, 3.877115, 1.079066], [4.525797, 1.785444, 1.774987], [6.091616, -0.342243, 2.449033], [4.490707, 4.568123, 3.195846], [6.122542, 2.533191, 3.950722], [4.530089, 0.37972, 4.461862], [4.377299, -1.214053, 15.004457], [4.649774, 3.257589, 13.785637], [3.090861, 1.011698, 13.588055], [4.860927, -1.13447, 12.574357], [3.179589, 3.753177, 11.771745], [4.747345, 1.622353, 11.228971], [3.206216, -0.436899, 10.548384], [4.781766, 4.420441, 9.715327], [3.171795, 2.361189, 9.034741], [4.755139, 0.230365, 8.491966], [3.285377, 5.118012, 7.689355], [4.666411, 2.971844, 6.675657], [3.074224, 0.725953, 6.478075], [5.952849, 5.197595, 5.259254], [9.256739, 3.603822, 15.80185], [7.698092, 1.450351, 16.31299], [9.217357, -0.58458, 17.067866], [7.667166, 4.325785, 17.814678], [9.252447, 2.198098, 18.488725], [7.678012, 0.106427, 19.184645], [9.246217, -1.994581, 19.902513], [7.670667, 5.978123, 0.361198], [9.253562, 3.877115, 1.079066], [7.676897, 1.785444, 1.774987], [9.242716, -0.342243, 2.449033], [7.641807, 4.568123, 3.195846], [9.273642, 2.533191, 3.950722], [7.681189, 0.37972, 4.461862], [7.528399, -1.214053, 15.004457], [7.800874, 3.257589, 13.785637], [6.241961, 1.011698, 13.588055], [8.012027, -1.13447, 12.574357], [6.330689, 3.753177, 11.771745], [7.898445, 1.622353, 11.228971], [6.357316, -0.436899, 10.548384], [7.932866, 4.420441, 9.715327], [6.322895, 2.361189, 9.034741], [7.906239, 0.230365, 8.491966], [6.436477, 5.118012, 7.689355], [7.817511, 2.971844, 6.675657], [6.225324, 0.725953, 6.478075], [9.103949, 5.197595, 5.259254]]}}, {"cell": "Σ5(210) tilt boundary with one In", "site": "in place of one Mo, 0.2 Å from site 2, 16 neighbours at 2.90–3.63 Å and the next at 4.52", "energy_from_the_grain_eV": -1.114, "k_mesh": [4, 5, 2], "energy_eV": -417903.7760145239, "stress_GPa": [[1.5502, -0.0109, 0.3051], [-0.0109, 1.9079, 0.661], [0.3051, 0.661, -1.1744]], "total_site_moment_bohr_magnetons": 0.0, "start_made_by": "relaxation in the learned potential PET-OMat", "start_angstrom": {"symbols": ["Mo", "Mo", "Mo", "Mo", "Mo", "Mo", "Mo", "Mo", "Mo", "Mo", "Mo", "Mo", "Mo", "Mo", "Mo", "Mo", "Mo", "Mo", "Mo", "Mo", "Mo", "Mo", "Mo", "Mo", "Mo", "Mo", "Mo", "Mo", "Mo", "Mo", "Mo", "Mo", "Mo", "Mo", "Mo", "Mo", "Mo", "Mo", "Mo", "Mo", "Mo", "Mo", "Mo", "Mo", "Mo", "Mo", "Mo", "Mo", "Mo", "Mo", "Mo", "Mo", "Mo", "In", "Mo", "Mo", "Mo", "Mo", "Mo", "Mo", "Mo", "Mo", "Mo", "Mo", "Mo", "Mo", "Mo", "Mo", "Mo", "Mo", "Mo", "Mo", "Mo", "Mo", "Mo", "Mo", "Mo", "Mo", "Mo", "Mo", "Mo", "Mo", "Mo", "Mo"], "cell": [[9.4533, 0.0, 0.0], [0.0, 7.046074, 0.0], [0.0, -3.053299, 20.233088]], "positions": [[2.990441, 3.612978, 15.807139], [1.433116, 1.460541, 16.317623], [2.975913, -0.573663, 17.071633], [1.414018, 4.335966, 17.816407], [2.996657, 2.208199, 18.485543], [1.421891, 0.116926, 19.180722], [2.99327, -1.98395, 19.898211], [1.418003, 5.992717, 0.350878], [2.998601, 3.888449, 1.061685], [1.421281, 1.797904, 1.76636], [2.988791, -0.339558, 2.434573], [1.397343, 4.586303, 3.165482], [2.980036, 2.528302, 3.895104], [1.411566, 0.401162, 4.455584], [1.343044, -1.2154, 15.021152], [1.478417, 3.254925, 13.799603], [9.36039, 1.009137, 13.631882], [1.578242, -1.138727, 12.589772], [9.414082, 3.744773, 11.789116], [1.524045, 1.618085, 11.249178], [9.420615, -0.446249, 10.565264], [1.541406, 4.413265, 9.746703], [9.402858, 2.354415, 9.054032], [1.532725, 0.221845, 8.51703], [0.005618, 5.097115, 7.683068], [1.510089, 2.947209, 6.750295], [9.358094, 0.692082, 6.489333], [2.828649, 5.223596, 5.248468], [6.141155, 3.612978, 15.807139], [4.584474, 1.459788, 16.316183], [6.126921, -0.573663, 17.071633], [4.565925, 4.333424, 17.817284], [6.148297, 2.208199, 18.485543], [4.573268, 0.117017, 19.179872], [6.143566, -1.98395, 19.898211], [4.568418, 5.985358, 0.358426], [6.147934, 3.888449, 1.061685], [4.572477, 1.793458, 1.762181], [6.143059, -0.339558, 2.434573], [4.551417, 4.581108, 3.187162], [6.188912, 2.528302, 3.895104], [4.565798, 0.374311, 4.437626], [4.490074, -1.211567, 15.02185], [4.631444, 3.262227, 13.80281], [3.057486, 1.010429, 13.608662], [4.732268, -1.145036, 12.587605], [3.10898, 3.746343, 11.797421], [4.676208, 1.614093, 11.26486], [3.114052, -0.441501, 10.586602], [4.693965, 4.414655, 9.762849], [3.088338, 2.341508, 9.065393], [4.687432, 0.221045, 8.544669], [3.117365, 5.140738, 7.755129], [4.63374, 3.040524, 6.463987], [3.041592, 0.599851, 6.488976], [6.151499, 5.223596, 5.248468], [9.292448, 3.614137, 15.806958], [7.735832, 1.460541, 16.317623], [9.278067, -0.571786, 17.066113], [7.717831, 4.335966, 17.816407], [9.299127, 2.207268, 18.486551], [7.724644, 0.116926, 19.180722], [9.295068, -1.983386, 19.89341], [7.718832, 5.992717, 0.350878], [9.299918, 3.889199, 1.072371], [7.723672, 1.797904, 1.76636], [9.292575, -0.326527, 2.440923], [7.705491, 4.586303, 3.165482], [9.311124, 2.555431, 3.954723], [7.72003, 0.401162, 4.455584], [7.637104, -1.2154, 15.021152], [7.784471, 3.254925, 13.799603], [6.209994, 1.010429, 13.608662], [7.886294, -1.138727, 12.589772], [6.265884, 3.746343, 11.797421], [7.828371, 1.618085, 11.249178], [6.273877, -0.441501, 10.586602], [7.846523, 4.413265, 9.746703], [6.264078, 2.341508, 9.065393], [7.842139, 0.221845, 8.51703], [6.34717, 5.140738, 7.755129], [7.75739, 2.947209, 6.750295], [6.221296, 0.599851, 6.488976], [9.216724, 5.189563, 5.254042]]}, "relaxed_by_dft_angstrom": {"symbols": ["Mo", "Mo", "Mo", "Mo", "Mo", "Mo", "Mo", "Mo", "Mo", "Mo", "Mo", "Mo", "Mo", "Mo", "Mo", "Mo", "Mo", "Mo", "Mo", "Mo", "Mo", "Mo", "Mo", "Mo", "Mo", "Mo", "Mo", "Mo", "Mo", "Mo", "Mo", "Mo", "Mo", "Mo", "Mo", "Mo", "Mo", "Mo", "Mo", "Mo", "Mo", "Mo", "Mo", "Mo", "Mo", "Mo", "Mo", "Mo", "Mo", "Mo", "Mo", "Mo", "Mo", "In", "Mo", "Mo", "Mo", "Mo", "Mo", "Mo", "Mo", "Mo", "Mo", "Mo", "Mo", "Mo", "Mo", "Mo", "Mo", "Mo", "Mo", "Mo", "Mo", "Mo", "Mo", "Mo", "Mo", "Mo", "Mo", "Mo", "Mo", "Mo", "Mo", "Mo"], "cell": [[9.4533, 0.0, 0.0], [0.0, 7.046074, 0.0], [0.0, -3.053299, 20.233088]], "positions": [[2.954079, 3.627413, 15.798229], [1.39335, 1.473782, 16.317238], [2.917529, -0.56416, 17.068708], [1.364748, 4.343155, 17.81242], [2.951963, 2.21684, 18.4832], [1.380531, 0.122694, 19.181767], [2.950968, -1.983208, 19.897372], [1.376608, 5.994496, 0.351661], [2.957726, 3.888697, 1.058029], [1.386814, 1.798684, 1.769091], [2.959327, -0.343935, 2.441912], [1.365927, 4.587137, 3.174346], [2.947475, 2.525872, 3.900199], [1.392776, 0.375905, 4.457038], [1.241868, -1.206325, 15.022605], [1.485669, 3.241547, 13.795946], [9.388661, 0.995392, 13.632917], [1.705326, -1.148554, 12.600315], [9.474945, 3.734846, 11.787516], [1.583572, 1.605989, 11.257692], [9.500011, -0.454715, 10.571172], [1.612555, 4.40989, 9.758124], [9.464249, 2.34511, 9.050413], [1.579202, 0.216935, 8.523105], [0.097104, 5.09514, 7.698885], [1.544901, 2.964247, 6.777984], [9.385813, 0.707198, 6.487579], [2.800179, 5.195384, 5.258638], [6.104531, 3.626296, 15.797], [4.544023, 1.4704, 16.313269], [6.069051, -0.563229, 17.067023], [4.517181, 4.341039, 17.814174], [6.102431, 2.217095, 18.48088], [4.529783, 0.123531, 19.179413], [6.100422, -1.980447, 19.89218], [4.525961, 5.992408, 0.357425], [6.109583, 3.891903, 1.056167], [4.536121, 1.79345, 1.758371], [6.110519, -0.334035, 2.43127], [4.509426, 4.575661, 3.188831], [6.174584, 2.533592, 3.890533], [4.553739, 0.39177, 4.450389], [4.391281, -1.20465, 15.022231], [4.640661, 3.242016, 13.799684], [3.088995, 1.006289, 13.633343], [4.855363, -1.150883, 12.592444], [3.167923, 3.73949, 11.800414], [4.737976, 1.60261, 11.265502], [3.197013, -0.444644, 10.590327], [4.767726, 4.402569, 9.749369], [3.142329, 2.329054, 9.068848], [4.733648, 0.229009, 8.518072], [3.174665, 5.158363, 7.780325], [4.655649, 3.036981, 6.478032], [3.040626, 0.623618, 6.477413], [6.116625, 5.244995, 5.228796], [9.25475, 3.629417, 15.801057], [7.69643, 1.472493, 16.318985], [9.219822, -0.55985, 17.063289], [7.669404, 4.343505, 17.810998], [9.254846, 2.216484, 18.484159], [7.681723, 0.124051, 19.177231], [9.253679, -1.979371, 19.890162], [7.676974, 5.997627, 0.345577], [9.26045, 3.89254, 1.069078], [7.6857, 1.802271, 1.755921], [9.262459, -0.328844, 2.438688], [7.669462, 4.58826, 3.148931], [9.296426, 2.57072, 3.956567], [7.718888, 0.410943, 4.441549], [7.542166, -1.20783, 15.021089], [7.795141, 3.235113, 13.792494], [6.234377, 0.997703, 13.616681], [8.006942, -1.151428, 12.601117], [6.32231, 3.737182, 11.79516], [7.886905, 1.597924, 11.245897], [6.354614, -0.453091, 10.581165], [7.922864, 4.401365, 9.759078], [6.334014, 2.330483, 9.0617], [7.895379, 0.189565, 8.509647], [6.427537, 5.109698, 7.740915], [7.801859, 2.952595, 6.774061], [6.266846, 0.610775, 6.476424], [9.127562, 5.184459, 5.264359]]}}, {"cell": "Σ5(210) tilt boundary with one In", "site": "in place of one Mo, 0.2 Å from site 3, 12 neighbours at 2.64–3.28 Å and the next at 3.82", "energy_from_the_grain_eV": -1.063, "k_mesh": [4, 5, 2], "energy_eV": -417903.6933578215, "stress_GPa": [[1.3371, -0.0003, 0.5135], [-0.0003, 2.0151, 0.4972], [0.5135, 0.4972, -1.9135]], "total_site_moment_bohr_magnetons": 0.0, "start_made_by": "relaxation in the learned potential PET-OMat", "start_angstrom": {"symbols": ["Mo", "Mo", "Mo", "Mo", "Mo", "Mo", "Mo", "Mo", "Mo", "Mo", "Mo", "Mo", "Mo", "Mo", "Mo", "Mo", "Mo", "Mo", "Mo", "Mo", "Mo", "Mo", "Mo", "Mo", "Mo", "Mo", "Mo", "Mo", "Mo", "Mo", "Mo", "Mo", "Mo", "Mo", "Mo", "Mo", "Mo", "Mo", "Mo", "Mo", "Mo", "Mo", "Mo", "Mo", "Mo", "Mo", "Mo", "Mo", "Mo", "Mo", "Mo", "Mo", "Mo", "Mo", "Mo", "In", "Mo", "Mo", "Mo", "Mo", "Mo", "Mo", "Mo", "Mo", "Mo", "Mo", "Mo", "Mo", "Mo", "Mo", "Mo", "Mo", "Mo", "Mo", "Mo", "Mo", "Mo", "Mo", "Mo", "Mo", "Mo", "Mo", "Mo", "Mo"], "cell": [[9.4533, 0.0, 0.0], [0.0, 7.046074, 0.0], [0.0, -3.053299, 20.233088]], "positions": [[2.993921, 3.631923, 15.793593], [1.433373, 1.476276, 16.312146], [2.973223, -0.555454, 17.063582], [1.414824, 4.350448, 17.807242], [2.995558, 2.227189, 18.482044], [1.422167, 0.131867, 19.164372], [2.993072, -1.962447, 19.886525], [1.417317, 6.012743, 0.340655], [2.991236, 3.89993, 1.055334], [1.421376, 1.815434, 1.761449], [2.987691, -0.308272, 2.426611], [1.400316, 4.606361, 3.14841], [3.011382, 2.557471, 3.945897], [1.414697, 0.427966, 4.450225], [1.338973, -1.210682, 15.014175], [1.480343, 3.230766, 13.791405], [9.352882, 0.971607, 13.550975], [1.581167, -1.165381, 12.576099], [9.424335, 3.718334, 11.794769], [1.525107, 1.589706, 11.235622], [9.422922, -0.467464, 10.552332], [1.542864, 4.387061, 9.724672], [9.406035, 2.32213, 9.049043], [1.536331, 0.190134, 8.486703], [-0.009744, 5.076464, 7.683777], [1.482639, 2.963384, 6.706456], [9.350999, 0.696867, 6.480931], [2.832777, 5.213574, 5.219095], [6.141347, 3.647486, 15.794498], [4.582704, 1.483124, 16.326298], [6.126966, -0.553112, 17.060222], [4.565396, 4.356179, 17.803982], [6.148026, 2.23421, 18.480402], [4.574381, 0.135648, 19.172923], [6.143967, -1.969811, 19.900266], [4.567102, 6.012961, 0.339164], [6.148817, 3.908152, 1.04598], [4.57418, 1.810994, 1.755392], [6.141474, -0.325026, 2.442432], [4.521326, 4.591539, 3.113557], [6.160023, 2.549116, 3.895063], [4.55485, 0.414501, 4.436105], [4.486523, -1.210643, 15.002026], [4.634223, 3.216793, 13.799694], [3.065696, 0.971607, 13.550975], [4.719675, -1.180601, 12.560079], [3.101628, 3.718334, 11.794769], [4.674601, 1.588376, 11.259996], [3.116106, -0.467464, 10.552332], [4.686399, 4.392307, 9.761957], [3.09748, 2.32213, 9.049043], [4.685637, 0.207902, 8.507024], [3.172079, 5.076464, 7.683777], [4.618272, 2.930529, 6.767794], [3.062987, 0.696867, 6.480931], [6.065623, 5.119409, 5.323552], [9.288773, 3.631923, 15.793593], [7.737343, 1.483124, 16.326298], [9.280709, -0.555454, 17.063582], [7.717552, 4.356179, 17.803982], [9.300494, 2.227189, 18.482044], [7.723254, 0.135648, 19.172923], [9.294862, -1.962447, 19.886525], [7.720832, 6.012961, 0.339164], [9.306399, 3.89993, 1.055334], [7.721872, 1.810994, 1.755392], [9.295257, -0.308272, 2.426611], [7.732606, 4.591539, 3.113557], [9.308664, 2.557471, 3.945897], [7.727844, 0.414501, 4.436105], [7.644723, -1.210643, 15.002026], [7.779763, 3.216793, 13.799694], [6.209289, 0.931929, 14.026022], [7.895959, -1.180601, 12.560079], [6.262981, 3.714659, 11.804822], [7.828913, 1.588376, 11.259996], [6.269514, -0.447206, 10.599278], [7.852629, 4.392307, 9.761957], [6.251757, 2.317744, 9.080027], [7.840325, 0.207902, 8.507024], [6.307817, 5.140297, 7.934661], [7.800306, 2.930529, 6.767794], [6.206993, 0.757563, 6.469941], [9.29847, 5.213574, 5.219095]]}, "relaxed_by_dft_angstrom": {"symbols": ["Mo", "Mo", "Mo", "Mo", "Mo", "Mo", "Mo", "Mo", "Mo", "Mo", "Mo", "Mo", "Mo", "Mo", "Mo", "Mo", "Mo", "Mo", "Mo", "Mo", "Mo", "Mo", "Mo", "Mo", "Mo", "Mo", "Mo", "Mo", "Mo", "Mo", "Mo", "Mo", "Mo", "Mo", "Mo", "Mo", "Mo", "Mo", "Mo", "Mo", "Mo", "Mo", "Mo", "Mo", "Mo", "Mo", "Mo", "Mo", "Mo", "Mo", "Mo", "Mo", "Mo", "Mo", "Mo", "In", "Mo", "Mo", "Mo", "Mo", "Mo", "Mo", "Mo", "Mo", "Mo", "Mo", "Mo", "Mo", "Mo", "Mo", "Mo", "Mo", "Mo", "Mo", "Mo", "Mo", "Mo", "Mo", "Mo", "Mo", "Mo", "Mo", "Mo", "Mo"], "cell": [[9.4533, 0.0, 0.0], [0.0, 7.046074, 0.0], [0.0, -3.053299, 20.233088]], "positions": [[2.962885, 3.639541, 15.790906], [1.40375, 1.489407, 16.30932], [2.942653, -0.549791, 17.055985], [1.383432, 4.352956, 17.801036], [2.969985, 2.229295, 18.48043], [1.402059, 0.136094, 19.164541], [2.972447, -1.962004, 19.881749], [1.39937, 6.017848, 0.337885], [2.973807, 3.899321, 1.054526], [1.409658, 1.81361, 1.764438], [2.978518, -0.306598, 2.427384], [1.407096, 4.606055, 3.146828], [3.00226, 2.5564, 3.952491], [1.423541, 0.421546, 4.447049], [1.265039, -1.200254, 15.020745], [1.480384, 3.222853, 13.776832], [9.358637, 0.961261, 13.562976], [1.660887, -1.176422, 12.584513], [9.451221, 3.712498, 11.782213], [1.553067, 1.573642, 11.241245], [9.469502, -0.474328, 10.544866], [1.568675, 4.376686, 9.738444], [9.432192, 2.310942, 9.039843], [1.54967, 0.178065, 8.48342], [0.013984, 5.072899, 7.669475], [1.504749, 2.961793, 6.730027], [9.360606, 0.712857, 6.481816], [2.837272, 5.228708, 5.239692], [6.113608, 3.673891, 15.784317], [4.553994, 1.503127, 16.32052], [6.090403, -0.542031, 17.052559], [4.534103, 4.358306, 17.799561], [6.118442, 2.242403, 18.472526], [4.552776, 0.138886, 19.172912], [6.123543, -1.965789, 19.893817], [4.546506, 6.015992, 0.338769], [6.129134, 3.907562, 1.034807], [4.564259, 1.808208, 1.757804], [6.137861, -0.332831, 2.442714], [4.522322, 4.584474, 3.112077], [6.147187, 2.544, 3.875809], [4.570802, 0.395725, 4.445204], [4.394774, -1.217566, 15.00905], [4.628375, 3.203129, 13.79542], [3.074013, 0.969357, 13.566066], [4.805054, -1.189507, 12.581392], [3.132654, 3.711853, 11.784537], [4.69852, 1.575148, 11.259047], [3.153038, -0.473216, 10.556712], [4.720445, 4.387226, 9.759961], [3.12585, 2.30624, 9.047298], [4.707176, 0.189556, 8.502407], [3.164028, 5.081565, 7.716314], [4.650058, 2.954169, 6.794607], [3.079718, 0.724741, 6.476165], [6.11797, 5.135025, 5.292584], [9.262042, 3.646781, 15.781938], [7.702148, 1.503242, 16.324299], [9.237954, -0.544225, 17.059087], [7.687289, 4.357178, 17.802298], [9.272551, 2.232944, 18.479561], [7.698072, 0.139575, 19.168351], [9.276514, -1.959451, 19.87917], [7.702441, 6.0169, 0.333917], [9.286276, 3.901236, 1.057034], [7.705235, 1.805892, 1.751077], [9.295834, -0.302843, 2.417591], [7.733376, 4.580843, 3.090353], [9.301827, 2.543501, 3.945822], [7.74229, 0.395781, 4.441783], [7.589997, -1.216997, 15.025485], [7.781793, 3.175286, 13.795981], [6.200016, 0.90839, 14.054225], [7.982448, -1.191077, 12.565771], [6.293427, 3.695531, 11.809386], [7.867265, 1.566563, 11.258305], [6.313662, -0.455959, 10.626184], [7.876387, 4.381564, 9.757897], [6.278208, 2.315848, 9.090127], [7.84069, 0.184885, 8.50882], [6.303269, 5.160039, 7.93092], [7.820935, 2.965755, 6.792187], [6.215322, 0.853665, 6.469146], [9.319942, 5.219049, 5.18545]]}}, {"cell": "Σ5(210) tilt boundary with one In", "site": "in place of one Mo, 0.1 Å from site 4, 12 neighbours at 2.64–3.28 Å and the next at 3.80", "energy_from_the_grain_eV": -0.979, "k_mesh": [4, 5, 2], "energy_eV": -417903.5948891905, "stress_GPa": [[1.4516, -0.0102, 0.4261], [-0.0102, 1.8781, 0.0543], [0.4261, 0.0543, -2.177]], "total_site_moment_bohr_magnetons": 0.0, "start_made_by": "relaxation in the learned potential PET-OMat", "start_angstrom": {"symbols": ["Mo", "Mo", "Mo", "Mo", "Mo", "Mo", "Mo", "Mo", "Mo", "Mo", "Mo", "Mo", "Mo", "Mo", "Mo", "Mo", "Mo", "Mo", "Mo", "Mo", "Mo", "Mo", "Mo", "Mo", "In", "Mo", "Mo", "Mo", "Mo", "Mo", "Mo", "Mo", "Mo", "Mo", "Mo", "Mo", "Mo", "Mo", "Mo", "Mo", "Mo", "Mo", "Mo", "Mo", "Mo", "Mo", "Mo", "Mo", "Mo", "Mo", "Mo", "Mo", "Mo", "Mo", "Mo", "Mo", "Mo", "Mo", "Mo", "Mo", "Mo", "Mo", "Mo", "Mo", "Mo", "Mo", "Mo", "Mo", "Mo", "Mo", "Mo", "Mo", "Mo", "Mo", "Mo", "Mo", "Mo", "Mo", "Mo", "Mo", "Mo", "Mo", "Mo", "Mo"], "cell": [[9.4533, 0.0, 0.0], [0.0, 7.046074, 0.0], [0.0, -3.053299, 20.233088]], "positions": [[2.992027, 3.583367, 15.827726], [1.434497, 1.427268, 16.319337], [2.975943, -0.616224, 17.089467], [1.414636, 4.29215, 17.829706], [2.997524, 2.159962, 18.493056], [1.423674, 0.066824, 19.188028], [2.994808, -2.041494, 19.910679], [1.419648, 5.929647, 0.359833], [3.003042, 3.827482, 1.072793], [1.423665, 1.728245, 1.767903], [2.991513, -0.394642, 2.451504], [1.408778, 4.516109, 3.175133], [3.012646, 2.46241, 3.931413], [1.414711, 0.314845, 4.476509], [1.339757, -1.216995, 15.03285], [1.479841, 3.297186, 13.815859], [9.360388, 1.04054, 13.57632], [1.578633, -1.077731, 12.608515], [9.41408, 3.814698, 11.82781], [1.522074, 1.681188, 11.266678], [9.420613, -0.376304, 10.572362], [1.572877, 4.477132, 9.822051], [9.402856, 2.434079, 9.084586], [1.551658, 0.327551, 8.535791], [0.005616, 5.095227, 7.673341], [1.51729, 3.002566, 6.202066], [9.358092, 0.815282, 6.499309], [2.908417, 5.162975, 5.279759], [6.139566, 3.583367, 15.827726], [4.584472, 1.426415, 16.323414], [6.126887, -0.616224, 17.089467], [4.565923, 4.292168, 17.832167], [6.147426, 2.159962, 18.493056], [4.573266, 0.068795, 19.194623], [6.142025, -2.041494, 19.910679], [4.568416, 5.926425, 0.366822], [6.143491, 3.827482, 1.072793], [4.572475, 1.727992, 1.774986], [6.140334, -0.394642, 2.451504], [4.551415, 4.511328, 3.204596], [6.156299, 2.46241, 3.931413], [4.565796, 0.311022, 4.485811], [4.490072, -1.216954, 15.03473], [4.631442, 3.283923, 13.82287], [3.058249, 1.048833, 13.620033], [4.732266, -1.07849, 12.602453], [3.118192, 3.806064, 11.817845], [4.676206, 1.68402, 11.254929], [3.122985, -0.364918, 10.586002], [4.693963, 4.492055, 9.765874], [3.098956, 2.431296, 9.053499], [4.68743, 0.306211, 8.51711], [3.192505, 5.193769, 7.766012], [4.633738, 3.051294, 6.811218], [3.057246, 0.762471, 6.487645], [6.071728, 5.162975, 5.279759], [9.292446, 3.58279, 15.830833], [7.734448, 1.427268, 16.319337], [9.278065, -0.613124, 17.086618], [7.717211, 4.29215, 17.829706], [9.299125, 2.158375, 18.492713], [7.722859, 0.066824, 19.188028], [9.295066, -2.038803, 19.894148], [7.717185, 5.929647, 0.359833], [9.299916, 3.826953, 1.06641], [7.721286, 1.728245, 1.767903], [9.292573, -0.38247, 2.419731], [7.694053, 4.516109, 3.175133], [9.311122, 2.447557, 3.899548], [7.716882, 0.314845, 4.476509], [7.640388, -1.216995, 15.03285], [7.783044, 3.297186, 13.815859], [6.209228, 1.048833, 13.620033], [7.8859, -1.077731, 12.608515], [6.256669, 3.806064, 11.817845], [7.830339, 1.681188, 11.266678], [6.264942, -0.364918, 10.586002], [7.81505, 4.477132, 9.822051], [6.253457, 2.431296, 9.053499], [7.823203, 0.327551, 8.535791], [6.272028, 5.193769, 7.766012], [7.750187, 3.002566, 6.202066], [6.205639, 0.762471, 6.487645], [9.216722, 5.208727, 5.06712]]}, "relaxed_by_dft_angstrom": {"symbols": ["Mo", "Mo", "Mo", "Mo", "Mo", "Mo", "Mo", "Mo", "Mo", "Mo", "Mo", "Mo", "Mo", "Mo", "Mo", "Mo", "Mo", "Mo", "Mo", "Mo", "Mo", "Mo", "Mo", "Mo", "In", "Mo", "Mo", "Mo", "Mo", "Mo", "Mo", "Mo", "Mo", "Mo", "Mo", "Mo", "Mo", "Mo", "Mo", "Mo", "Mo", "Mo", "Mo", "Mo", "Mo", "Mo", "Mo", "Mo", "Mo", "Mo", "Mo", "Mo", "Mo", "Mo", "Mo", "Mo", "Mo", "Mo", "Mo", "Mo", "Mo", "Mo", "Mo", "Mo", "Mo", "Mo", "Mo", "Mo", "Mo", "Mo", "Mo", "Mo", "Mo", "Mo", "Mo", "Mo", "Mo", "Mo", "Mo", "Mo", "Mo", "Mo", "Mo", "Mo"], "cell": [[9.4533, 0.0, 0.0], [0.0, 7.046074, 0.0], [0.0, -3.053299, 20.233088]], "positions": [[2.963977, 3.560824, 15.835869], [1.409075, 1.405363, 16.317058], [2.915412, -0.639053, 17.088137], [1.375737, 4.273488, 17.833528], [2.965146, 2.136531, 18.492054], [1.394065, 0.044556, 19.184872], [2.963501, -2.061929, 19.903793], [1.390406, 5.90714, 0.360753], [2.972537, 3.802694, 1.073868], [1.395268, 1.698715, 1.767597], [2.973172, -0.412926, 2.447553], [1.38991, 4.488533, 3.177935], [2.981123, 2.411954, 3.923868], [1.404101, 0.269527, 4.499162], [1.210927, -1.230635, 15.017577], [1.510735, 3.293308, 13.824386], [9.383625, 1.052287, 13.563288], [1.678103, -1.051867, 12.604198], [9.463649, 3.854738, 11.851316], [1.568887, 1.71271, 11.270109], [9.482186, -0.363969, 10.562188], [1.632919, 4.504288, 9.824877], [9.454689, 2.459012, 9.123063], [1.582025, 0.354082, 8.529248], [0.032243, 5.113289, 7.680408], [1.521001, 3.037741, 6.147099], [9.372031, 0.939836, 6.51455], [2.938825, 5.153702, 5.234822], [6.113848, 3.571745, 15.829759], [4.555519, 1.407413, 16.317604], [6.066363, -0.636038, 17.085654], [4.526469, 4.27388, 17.836039], [6.114721, 2.139089, 18.488088], [4.542602, 0.049124, 19.189079], [6.107343, -2.063812, 19.9047], [4.54031, 5.902954, 0.367594], [6.112648, 3.802252, 1.069623], [4.548404, 1.700055, 1.7711], [6.120586, -0.416607, 2.451943], [4.54655, 4.480757, 3.199266], [6.143163, 2.420979, 3.925032], [4.562185, 0.28338, 4.496745], [4.362796, -1.229892, 15.02721], [4.6513, 3.283239, 13.829785], [3.080819, 1.054461, 13.610949], [4.832211, -1.050727, 12.615083], [3.170389, 3.839945, 11.825617], [4.725811, 1.709678, 11.257295], [3.185383, -0.337088, 10.590541], [4.748218, 4.522125, 9.77287], [3.145758, 2.464373, 9.055196], [4.725229, 0.319672, 8.530822], [3.249856, 5.237033, 7.749617], [4.661011, 3.089899, 6.83255], [3.068847, 0.814185, 6.504707], [6.044036, 5.162073, 5.274104], [9.267005, 3.560699, 15.838025], [7.706253, 1.411087, 16.314479], [9.22088, -0.631786, 17.087983], [7.677702, 4.275078, 17.831729], [9.265961, 2.138263, 18.494738], [7.691116, 0.046578, 19.184493], [9.261709, -2.060068, 19.886094], [7.688462, 5.908108, 0.359893], [9.269377, 3.803321, 1.064957], [7.695797, 1.70109, 1.767063], [9.27292, -0.396832, 2.412326], [7.692738, 4.491068, 3.173801], [9.288737, 2.414579, 3.887549], [7.716046, 0.268114, 4.492054], [7.53569, -1.218117, 15.027344], [7.802117, 3.306875, 13.827741], [6.229114, 1.063182, 13.633683], [7.979837, -1.053384, 12.606703], [6.304675, 3.834447, 11.827529], [7.884172, 1.710264, 11.277153], [6.322217, -0.335597, 10.598393], [7.865824, 4.503665, 9.845315], [6.29727, 2.450588, 9.05746], [7.857497, 0.344899, 8.538444], [6.332757, 5.232842, 7.787955], [7.734734, 3.073742, 6.117515], [6.207895, 0.796273, 6.500439], [9.234951, 5.227335, 5.055226]]}}], "run_times": ["r²SCAN equation of state in the DFT code (1 atoms): 13 s on 16 vCPUs (Intel Xeon).", "vibrations with the learned potential PET-OMat (128 atoms): 84 s on 16 vCPUs (AMD EPYC).", "search for sites, and vibrations, with the learned potential PET-OMat, 4 runs (84 to 128 atoms): 105 to 196 s each on 16 vCPUs (AMD EPYC).", "r²SCAN relaxation, 10 runs (84 to 128 atoms): 46 to 1,065 s each on 16 vCPUs (AMD EPYC, Intel Xeon).", "search for the boundary's structure with the learned potential PET-OMat, 3 runs (84 to 108 atoms): 34 to 50 s each on 16 vCPUs (AMD EPYC).", "r²SCAN relaxation, 4 runs (96 atoms): 144 to 686 s each on 60 vCPUs (AMD EPYC, Intel Xeon)."]}